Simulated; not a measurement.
{"material": "Li in Ru at 700 K", "family": "solutes at the grain boundaries of liners, plugs and other chip metals", "design": {"metal": "Ru", "solute": "Li", "kelvin": 700}, "subject": "A solute's segregation to high-angle grain boundaries of a metal", "method": "The DFT code: r²SCAN with PAW at 420 eV and Gaussian smearing of 0.2 eV, extrapolated to none, with spin where the host is Co, and a starting spin on solutes that may keep one. One solute lies in a crystal of 96 to 128 atoms, or at one of three high-angle boundaries in a periodic bicrystal of 80 to 112. The learned potential PET-OMat (or PET-MAD, for Ti, and for O and F in Co, Mo and W) picks up to four sites at each, and DFT relaxes them. The boundaries' widths, the harmonic vibrations and the thermal expansion come from such a potential. White and Coghlan's isotherm combines the sites. Each energy is corrected, from DFT's stress, for the strain that the cell would release if the grain could swell or the boundary widen. The boundary's stiffness is the potential's.", "check_against_measurements": {"summary": "No usable free energy of one solute was found measured in any of these metals, so the checks are on others. On fourteen pairs in Cu, Ni, Al, Pt and Nb, the change between two solutes was 0.28 eV off, against 0.46 for predicting no change, and on ten in Fe it was 0.55 against 0.35, mostly since P and S were 1.1 and 0.7 eV too strong, with nearly every large change in the right direction. The measured values were about 0.6 of ours, so the error grows with the strength. Four pairs in hcp metals were checked, which is too few for a verdict. Ca and Y in Mg (−0.37 and −0.25 eV) were near the −0.32 and −0.27 that we derived from single boundaries' profiles (Mouhib 2024, whose own value from the peak is about −0.16, and Robson 2016). Co and Cr in Zr were too strong by 1.2 and 0.5 eV, against tracer diffusion's −0.07 and 0 (Corvalán Moya 2007), and the cause is unchecked. In an as-grown Ru film, which needn't be at equilibrium, one impurity that segregates in our calculation wasn't enriched at the boundaries (Wang and co-workers). Nothing checks the deepest site or the added volume, and the clean boundaries' energies, which the reports print, failed a check against hot metals, by threefold in W and Mo.", "properties": {"free energy of segregation to the boundaries": {"bar": "unchecked", "least_change_taken_as_resolved": "0.7 eV"}}, "failed": {"a clean boundary's energy": "an error in a change of 0.60 in the logarithm, against a bar of 0.30 and 0.50 for predicting no change"}}, "limits": "Three ordered boundaries stand for a polycrystal's. The sites fill independently, so solutes neither attract nor repel one another, beyond their own images 5 to 10 Å away. Whether the solute would dissolve or precipitate isn't tested. A site is set aside if the boundary rebuilds around it and stays so without the solute. In the small cell one grain can slide about 1 Å towards a solute. Such sites are kept, and their number is rough. A solute with no preference comes out near −0.05 eV, since the sites that are counted can make several monolayers. The boundaries in Ti, hcp Co and Au include twins or other boundaries of low energy, since some that are more general rebuild in the potential. r²SCAN in the DFT code gives hcp Co a fault of −75 mJ/m², against a measured 27 (Korner 1983), and magnetises Pd, which is held nonmagnetic here. The causes are unchecked. A solute with spin starts from one state in each cell, and no lower one is sought. In test cells of non-magnetic metals, of which only Cu's had a grain boundary, other starts lowered none by more than 0.13 eV, except Co in Au (0.7 eV). At the twist boundaries of Ti and hcp Co, the k-mesh lacks some of the cell's symmetry along its long axis, which the DFT code may warn of. The effect wasn't measured.", "values": [{"property": "volume that one dissolved atom adds", "value": -1.197, "unit": "Å³"}, {"property": "free energy of segregation to the boundaries", "value": -0.569, "unit": "eV"}, {"property": "segregation energy at the deepest site that was calculated", "value": -0.836, "unit": "eV"}], "free_energy_of_segregation_eV_by_kelvin": {"400": -0.635, "500": -0.612, "600": -0.59, "700": -0.569, "800": -0.549, "900": -0.532}, "report": "Ru is hcp here, with a = 2.704 Å, c = 4.262 Å and a bulk modulus of 339 GPa.\nIn the grain, Li (in place of one Ru, 12 neighbours at 2.65–2.71 Å and the next at 3.77) changes the volume by -1.20 Å³, or -9% of one Ru atom's. The learned potential PET-OMat relaxed that cell, and r²SCAN relaxed it further.\nThe energy to move one Li from the grain to each site, without vibrations, so that a negative one attracts it. The learned potential PET-OMat picked and first relaxed these sites, and r²SCAN in the DFT code relaxed them further wherever its forces asked for that. A site's number names a place in that clean boundary, and is the same for every solute in this metal. Its count can take in other sites that are nearly alike.\n  Σ7(21-30) tilt, clean 1.90 J/m² at 0 K:\n    -0.69 eV, counted as 6.6 sites/nm² (in place of one Ru, 0.1 Å from site 2, 10 neighbours at 2.55–2.84 Å and the next at 3.57)\n    -0.64 eV, counted as 6.6 sites/nm² (in place of one Ru, 0.1 Å from site 1, 10 neighbours at 2.42–2.65 Å and the next at 3.50)\n    -0.20 eV, counted as 6.6 sites/nm² (in place of one Ru, 0.1 Å from site 3, 9 neighbours at 2.38–2.75 Å and the next at 3.15)\n  (11-22) twin, clean 0.77 J/m² at 0 K:\n    -0.30 eV, counted as 16.9 sites/nm² (in place of one Ru, 0.0 Å from site 1, with like sites only 2.50 Å apart, 11 neighbours at 2.51–2.77 Å and the next at 3.64)\n    -0.30 eV, counted as 8.5 sites/nm² (in place of one Ru, 0.1 Å from site 3, with like sites only 2.65 Å apart, 12 neighbours at 2.61–2.76 Å and the next at 3.75)\n    -0.20 eV, counted as 33.8 sites/nm² (in place of one Ru, 0.0 Å from site 4, with like sites only 2.63 Å apart, 12 neighbours at 2.62–2.75 Å and the next at 3.69)\n  Σ7(0001) twist, clean 1.19 J/m² at 0 K:\n    -0.84 eV, counted as 1.1 sites/nm² (in place of one Ru, with the grains slid, 10 neighbours at 2.44–2.81 Å and the next at 3.17)\n    -0.75 eV, counted as 18.1 sites/nm² (in place of one Ru, 0.2 Å from site 8, 12 neighbours at 2.45–3.15 Å and the next at 3.52)\n    -0.38 eV, counted as 1.1 sites/nm² (in place of one Ru, with the grains slid, 12 neighbours at 2.62–2.71 Å and the next at 3.74)\nTo the three boundaries together, at 700 K and a quarter of a monolayer, the free energy of segregation is -0.57 eV. It would be -0.69 without the vibrations and thermal expansion, which are the learned potential's, on the structures that it relaxed.", "cells": [{"cell": "clean grain", "k_mesh": [5, 5, 5], "energy_eV": -565507.420461315, "stress_GPa": [[-0.1759, 0.0, -0.0], [0.0, -0.1759, -0.0], [-0.0, -0.0, -0.1115]], "total_site_moment_bohr_magnetons": 0.0, "start_made_by": "the ideal lattice", "start_angstrom": {"symbols": ["Ru", "Ru", "Ru", "Ru", "Ru", "Ru", "Ru", "Ru", "Ru", "Ru", "Ru", "Ru", "Ru", "Ru", "Ru", "Ru", "Ru", "Ru", "Ru", "Ru", "Ru", "Ru", "Ru", "Ru", "Ru", "Ru", "Ru", "Ru", "Ru", "Ru", "Ru", "Ru", "Ru", "Ru", "Ru", "Ru", "Ru", "Ru", "Ru", "Ru", "Ru", "Ru", "Ru", "Ru", "Ru", "Ru", "Ru", "Ru", "Ru", "Ru", "Ru", "Ru", "Ru", "Ru", "Ru", "Ru", "Ru", "Ru", "Ru", "Ru", "Ru", "Ru", "Ru", "Ru", "Ru", "Ru", "Ru", "Ru", "Ru", "Ru", "Ru", "Ru", "Ru", "Ru", "Ru", "Ru", "Ru", "Ru", "Ru", "Ru", "Ru", "Ru", "Ru", "Ru", "Ru", "Ru", "Ru", "Ru", "Ru", "Ru", "Ru", "Ru", "Ru", "Ru", "Ru", "Ru"], "cell": [[10.8148, 0.0, 0.0], [-5.4074, 9.365892, 0.0], [0.0, 0.0, 12.7848]], "positions": [[0.0, 0.0, 0.0], [0.0, 1.560982, 2.1308], [0.0, 0.0, 4.2616], [0.0, 1.560982, 6.3924], [0.0, 0.0, 8.5232], [0.0, 1.560982, 10.654], [-1.35185, 2.341473, 0.0], [-1.35185, 3.902455, 2.1308], [-1.35185, 2.341473, 4.2616], [-1.35185, 3.902455, 6.3924], [-1.35185, 2.341473, 8.5232], [-1.35185, 3.902455, 10.654], [-2.7037, 4.682946, 0.0], [-2.7037, 6.243928, 2.1308], [-2.7037, 4.682946, 4.2616], [-2.7037, 6.243928, 6.3924], [-2.7037, 4.682946, 8.5232], [-2.7037, 6.243928, 10.654], [-4.05555, 7.024419, 0.0], [-4.05555, 8.585401, 2.1308], [-4.05555, 7.024419, 4.2616], [-4.05555, 8.585401, 6.3924], [-4.05555, 7.024419, 8.5232], [-4.05555, 8.585401, 10.654], [2.7037, 0.0, 0.0], [2.7037, 1.560982, 2.1308], [2.7037, 0.0, 4.2616], [2.7037, 1.560982, 6.3924], [2.7037, 0.0, 8.5232], [2.7037, 1.560982, 10.654], [1.35185, 2.341473, 0.0], [1.35185, 3.902455, 2.1308], [1.35185, 2.341473, 4.2616], [1.35185, 3.902455, 6.3924], [1.35185, 2.341473, 8.5232], [1.35185, 3.902455, 10.654], [0.0, 4.682946, 0.0], [0.0, 6.243928, 2.1308], [0.0, 4.682946, 4.2616], [0.0, 6.243928, 6.3924], [0.0, 4.682946, 8.5232], [0.0, 6.243928, 10.654], [-1.35185, 7.024419, 0.0], [-1.35185, 8.585401, 2.1308], [-1.35185, 7.024419, 4.2616], [-1.35185, 8.585401, 6.3924], [-1.35185, 7.024419, 8.5232], [-1.35185, 8.585401, 10.654], [5.4074, 0.0, 0.0], [5.4074, 1.560982, 2.1308], [5.4074, 0.0, 4.2616], [5.4074, 1.560982, 6.3924], [5.4074, 0.0, 8.5232], [5.4074, 1.560982, 10.654], [4.05555, 2.341473, 0.0], [4.05555, 3.902455, 2.1308], [4.05555, 2.341473, 4.2616], [4.05555, 3.902455, 6.3924], [4.05555, 2.341473, 8.5232], [4.05555, 3.902455, 10.654], [2.7037, 4.682946, 0.0], [2.7037, 6.243928, 2.1308], [2.7037, 4.682946, 4.2616], [2.7037, 6.243928, 6.3924], [2.7037, 4.682946, 8.5232], [2.7037, 6.243928, 10.654], [1.35185, 7.024419, 0.0], [1.35185, 8.585401, 2.1308], [1.35185, 7.024419, 4.2616], [1.35185, 8.585401, 6.3924], [1.35185, 7.024419, 8.5232], [1.35185, 8.585401, 10.654], [8.1111, 0.0, 0.0], [8.1111, 1.560982, 2.1308], [8.1111, 0.0, 4.2616], [8.1111, 1.560982, 6.3924], [8.1111, 0.0, 8.5232], [8.1111, 1.560982, 10.654], [6.75925, 2.341473, 0.0], [6.75925, 3.902455, 2.1308], [6.75925, 2.341473, 4.2616], [6.75925, 3.902455, 6.3924], [6.75925, 2.341473, 8.5232], [6.75925, 3.902455, 10.654], [5.4074, 4.682946, 0.0], [5.4074, 6.243928, 2.1308], [5.4074, 4.682946, 4.2616], [5.4074, 6.243928, 6.3924], [5.4074, 4.682946, 8.5232], [5.4074, 6.243928, 10.654], [4.05555, 7.024419, 0.0], [4.05555, 8.585401, 2.1308], [4.05555, 7.024419, 4.2616], [4.05555, 8.585401, 6.3924], [4.05555, 7.024419, 8.5232], [4.05555, 8.585401, 10.654]]}, "relaxed_by_dft_angstrom": {"symbols": ["Ru", "Ru", "Ru", "Ru", "Ru", "Ru", "Ru", "Ru", "Ru", "Ru", "Ru", "Ru", "Ru", "Ru", "Ru", "Ru", "Ru", "Ru", "Ru", "Ru", "Ru", "Ru", "Ru", "Ru", "Ru", "Ru", "Ru", "Ru", "Ru", "Ru", "Ru", "Ru", "Ru", "Ru", "Ru", "Ru", "Ru", "Ru", "Ru", "Ru", "Ru", "Ru", "Ru", "Ru", "Ru", "Ru", "Ru", "Ru", "Ru", "Ru", "Ru", "Ru", "Ru", "Ru", "Ru", "Ru", "Ru", "Ru", "Ru", "Ru", "Ru", "Ru", "Ru", "Ru", "Ru", "Ru", "Ru", "Ru", "Ru", "Ru", "Ru", "Ru", "Ru", "Ru", "Ru", "Ru", "Ru", "Ru", "Ru", "Ru", "Ru", "Ru", "Ru", "Ru", "Ru", "Ru", "Ru", "Ru", "Ru", "Ru", "Ru", "Ru", "Ru", "Ru", "Ru", "Ru"], "cell": [[10.8148, 0.0, 0.0], [-5.4074, 9.365892, 0.0], [0.0, 0.0, 12.7848]], "positions": [[-0.0, -0.0, -0.0], [0.0, 1.560982, 2.1308], [-0.0, -0.0, 4.2616], [0.0, 1.560982, 6.3924], [-0.0, -0.0, 8.5232], [0.0, 1.560982, 10.654], [-1.35185, 2.341473, -0.0], [-1.35185, 3.902455, 2.1308], [-1.35185, 2.341473, 4.2616], [-1.35185, 3.902455, 6.3924], [-1.35185, 2.341473, 8.5232], [-1.35185, 3.902455, 10.654], [-2.7037, 4.682946, -0.0], [-2.7037, 6.243928, 2.1308], [-2.7037, 4.682946, 4.2616], [-2.7037, 6.243928, 6.3924], [-2.7037, 4.682946, 8.5232], [-2.7037, 6.243928, 10.654], [-4.05555, 7.024419, -0.0], [-4.05555, 8.585401, 2.1308], [-4.05555, 7.024419, 4.2616], [-4.05555, 8.585401, 6.3924], [-4.05555, 7.024419, 8.5232], [-4.05555, 8.585401, 10.654], [2.7037, -0.0, -0.0], [2.7037, 1.560982, 2.1308], [2.7037, -0.0, 4.2616], [2.7037, 1.560982, 6.3924], [2.7037, -0.0, 8.5232], [2.7037, 1.560982, 10.654], [1.35185, 2.341473, -0.0], [1.35185, 3.902455, 2.1308], [1.35185, 2.341473, 4.2616], [1.35185, 3.902455, 6.3924], [1.35185, 2.341473, 8.5232], [1.35185, 3.902455, 10.654], [-0.0, 4.682946, -0.0], [0.0, 6.243928, 2.1308], [-0.0, 4.682946, 4.2616], [0.0, 6.243928, 6.3924], [-0.0, 4.682946, 8.5232], [0.0, 6.243928, 10.654], [-1.35185, 7.024419, -0.0], [-1.35185, 8.585401, 2.1308], [-1.35185, 7.024419, 4.2616], [-1.35185, 8.585401, 6.3924], [-1.35185, 7.024419, 8.5232], [-1.35185, 8.585401, 10.654], [5.4074, -0.0, -0.0], [5.4074, 1.560982, 2.1308], [5.4074, -0.0, 4.2616], [5.4074, 1.560982, 6.3924], [5.4074, -0.0, 8.5232], [5.4074, 1.560982, 10.654], [4.05555, 2.341473, -0.0], [4.05555, 3.902455, 2.1308], [4.05555, 2.341473, 4.2616], [4.05555, 3.902455, 6.3924], [4.05555, 2.341473, 8.5232], [4.05555, 3.902455, 10.654], [2.7037, 4.682946, -0.0], [2.7037, 6.243928, 2.1308], [2.7037, 4.682946, 4.2616], [2.7037, 6.243928, 6.3924], [2.7037, 4.682946, 8.5232], [2.7037, 6.243928, 10.654], [1.35185, 7.024419, -0.0], [1.35185, 8.585401, 2.1308], [1.35185, 7.024419, 4.2616], [1.35185, 8.585401, 6.3924], [1.35185, 7.024419, 8.5232], [1.35185, 8.585401, 10.654], [8.1111, -0.0, -0.0], [8.1111, 1.560982, 2.1308], [8.1111, -0.0, 4.2616], [8.1111, 1.560982, 6.3924], [8.1111, -0.0, 8.5232], [8.1111, 1.560982, 10.654], [6.75925, 2.341473, -0.0], [6.75925, 3.902455, 2.1308], [6.75925, 2.341473, 4.2616], [6.75925, 3.902455, 6.3924], [6.75925, 2.341473, 8.5232], [6.75925, 3.902455, 10.654], [5.4074, 4.682946, -0.0], [5.4074, 6.243928, 2.1308], [5.4074, 4.682946, 4.2616], [5.4074, 6.243928, 6.3924], [5.4074, 4.682946, 8.5232], [5.4074, 6.243928, 10.654], [4.05555, 7.024419, -0.0], [4.05555, 8.585401, 2.1308], [4.05555, 7.024419, 4.2616], [4.05555, 8.585401, 6.3924], [4.05555, 7.024419, 8.5232], [4.05555, 8.585401, 10.654]]}}, {"cell": "grain with one Li", "site": "in place of one Ru, 12 neighbours at 2.65–2.71 Å and the next at 3.77", "energy_from_the_grain_eV": 0.0, "k_mesh": [5, 5, 5], "energy_eV": -559820.7854790189, "stress_GPa": [[0.2061, -0.0, -0.0], [-0.0, 0.2061, -0.0], [-0.0, -0.0, 0.0645]], "total_site_moment_bohr_magnetons": 0.0, "start_made_by": "relaxation in the learned potential PET-OMat", "start_angstrom": {"symbols": ["Li", "Ru", "Ru", "Ru", "Ru", "Ru", "Ru", "Ru", "Ru", "Ru", "Ru", "Ru", "Ru", "Ru", "Ru", "Ru", "Ru", "Ru", "Ru", "Ru", "Ru", "Ru", "Ru", "Ru", "Ru", "Ru", "Ru", "Ru", "Ru", "Ru", "Ru", "Ru", "Ru", "Ru", "Ru", "Ru", "Ru", "Ru", "Ru", "Ru", "Ru", "Ru", "Ru", "Ru", "Ru", "Ru", "Ru", "Ru", "Ru", "Ru", "Ru", "Ru", "Ru", "Ru", "Ru", "Ru", "Ru", "Ru", "Ru", "Ru", "Ru", "Ru", "Ru", "Ru", "Ru", "Ru", "Ru", "Ru", "Ru", "Ru", "Ru", "Ru", "Ru", "Ru", "Ru", "Ru", "Ru", "Ru", "Ru", "Ru", "Ru", "Ru", "Ru", "Ru", "Ru", "Ru", "Ru", "Ru", "Ru", "Ru", "Ru", "Ru", "Ru", "Ru", "Ru", "Ru"], "cell": [[10.8148, 0.0, 0.0], [-5.4074, 9.365892, 0.0], [0.0, 0.0, 12.7848]], "positions": [[0.000944, 0.003897, 0.004883], [0.000944, 1.556555, 2.150779], [0.000944, 0.003897, 4.258795], [0.000944, 1.56304, 6.397283], [0.000944, 0.003897, 8.535771], [0.000944, 1.556555, 10.643787], [-1.358309, 2.354598, 0.004883], [-1.350847, 3.909483, 2.138653], [-1.351294, 2.345053, 4.267586], [-1.351019, 3.906759, 6.397283], [-1.351294, 2.345053, 8.526981], [-1.350847, 3.909483, 10.655913], [-2.69983, 4.688531, 0.004883], [-2.700014, 6.24631, 2.138653], [-2.703538, 4.686391, 4.267117], [-2.702459, 6.247523, 6.397283], [-2.703538, 4.686391, 8.52745], [-2.700014, 6.24631, 10.655913], [-4.050315, 7.017289, 0.004883], [-4.061814, 8.593459, 2.150779], [-4.055074, 7.028138, 4.267586], [-4.056198, 8.590217, 6.397283], [-4.055074, 7.028138, 8.526981], [-4.061814, 8.593459, 10.643787], [2.716338, 0.005694, 0.004883], [2.697609, 1.560817, 2.127684], [2.704564, 0.004391, 4.267586], [2.70276, 1.563791, 6.397283], [2.704564, 0.004391, 8.526981], [2.697609, 1.560817, 10.666882], [1.360198, 2.354598, 0.004883], [1.352735, 3.909483, 2.138653], [1.353182, 2.345053, 4.267586], [1.352907, 3.906759, 6.397283], [1.353182, 2.345053, 8.526981], [1.352735, 3.909483, 10.655913], [0.000944, 4.688862, 0.004883], [0.000944, 6.247825, 2.136327], [0.000944, 4.687318, 4.265757], [0.000944, 6.247825, 6.397283], [0.000944, 4.687318, 8.528809], [0.000944, 6.247825, 10.658239], [-1.349157, 7.027306, 0.004883], [-1.348223, 8.587681, 2.138653], [-1.350494, 7.028078, 4.265757], [-1.350496, 8.589192, 6.397283], [-1.350494, 7.028078, 8.528809], [-1.348223, 8.587681, 10.655913], [5.408344, 0.000519, 0.004883], [5.408344, 1.564343, 2.136513], [5.408344, 0.0048, 4.267117], [5.408344, 1.565418, 6.397283], [5.408344, 0.0048, 8.52745], [5.408344, 1.564343, 10.658054], [4.057737, 2.346087, 0.004883], [4.05603, 3.906619, 2.136513], [4.054546, 2.344245, 4.264347], [4.056961, 3.906082, 6.397283], [4.054546, 2.344245, 8.530219], [4.05603, 3.906619, 10.658054], [2.701719, 4.688531, 0.004883], [2.701903, 6.24631, 2.138653], [2.705427, 4.686391, 4.267117], [2.704348, 6.247523, 6.397283], [2.705427, 4.686391, 8.52745], [2.701903, 6.24631, 10.655913], [1.351045, 7.027306, 0.004883], [1.350111, 8.587681, 2.138653], [1.352382, 7.028078, 4.265757], [1.352385, 8.589192, 6.397283], [1.352382, 7.028078, 8.528809], [1.350111, 8.587681, 10.655913], [8.10035, 0.005694, 0.004883], [8.119079, 1.560817, 2.127684], [8.112124, 0.004391, 4.267586], [8.113928, 1.563791, 6.397283], [8.112124, 0.004391, 8.526981], [8.119079, 1.560817, 10.666882], [6.758951, 2.346087, 0.004883], [6.760658, 3.906619, 2.136513], [6.762142, 2.344245, 4.264347], [6.759727, 3.906082, 6.397283], [6.762142, 2.344245, 8.530219], [6.760658, 3.906619, 10.658054], [5.408344, 4.685407, 0.004883], [5.408344, 6.255948, 2.127684], [5.408344, 4.689092, 4.264347], [5.408344, 6.25, 6.397283], [5.408344, 4.689092, 8.530219], [5.408344, 6.255948, 10.666882], [4.052204, 7.017289, 0.004883], [4.063703, 8.593459, 2.150779], [4.056962, 7.028138, 4.267586], [4.058086, 8.590217, 6.397283], [4.056962, 7.028138, 8.526981], [4.063703, 8.593459, 10.643787]]}, "relaxed_by_dft_angstrom": {"symbols": ["Li", "Ru", "Ru", "Ru", "Ru", "Ru", "Ru", "Ru", "Ru", "Ru", "Ru", "Ru", "Ru", "Ru", "Ru", "Ru", "Ru", "Ru", "Ru", "Ru", "Ru", "Ru", "Ru", "Ru", "Ru", "Ru", "Ru", "Ru", "Ru", "Ru", "Ru", "Ru", "Ru", "Ru", "Ru", "Ru", "Ru", "Ru", "Ru", "Ru", "Ru", "Ru", "Ru", "Ru", "Ru", "Ru", "Ru", "Ru", "Ru", "Ru", "Ru", "Ru", "Ru", "Ru", "Ru", "Ru", "Ru", "Ru", "Ru", "Ru", "Ru", "Ru", "Ru", "Ru", "Ru", "Ru", "Ru", "Ru", "Ru", "Ru", "Ru", "Ru", "Ru", "Ru", "Ru", "Ru", "Ru", "Ru", "Ru", "Ru", "Ru", "Ru", "Ru", "Ru", "Ru", "Ru", "Ru", "Ru", "Ru", "Ru", "Ru", "Ru", "Ru", "Ru", "Ru", "Ru"], "cell": [[10.8148, 0.0, 0.0], [-5.4074, 9.365892, 0.0], [0.0, 0.0, 12.7848]], "positions": [[0.000944, 0.003897, 0.004883], [0.000944, 1.556013, 2.155646], [0.000944, 0.003897, 4.25939], [0.000944, 1.562864, 6.397283], [0.000944, 0.003897, 8.535176], [0.000944, 1.556013, 10.63892], [-1.356781, 2.353179, 0.004883], [-1.352051, 3.90819, 2.136725], [-1.350762, 2.346083, 4.265076], [-1.351746, 3.90624, 6.397283], [-1.350762, 2.346083, 8.52949], [-1.352051, 3.90819, 10.657842], [-2.701524, 4.687554, 0.004883], [-2.701736, 6.245914, 2.136725], [-2.704169, 4.686027, 4.267949], [-2.703273, 6.247153, 6.397283], [-2.704169, 4.686027, 8.526617], [-2.701736, 6.245914, 10.657842], [-4.05078, 7.019323, 0.004883], [-4.062284, 8.593731, 2.155646], [-4.053916, 7.028083, 4.265076], [-4.056351, 8.590305, 6.397283], [-4.053916, 7.028083, 8.52949], [-4.062284, 8.593731, 10.63892], [2.714344, 0.00508, 0.004883], [2.697677, 1.560856, 2.124472], [2.70519, 0.003415, 4.265076], [2.702502, 1.563642, 6.397283], [2.70519, 0.003415, 8.52949], [2.697677, 1.560856, 10.670094], [1.358669, 2.353179, 0.004883], [1.353939, 3.90819, 2.136725], [1.35265, 2.346083, 4.265076], [1.353635, 3.90624, 6.397283], [1.35265, 2.346083, 8.52949], [1.353939, 3.90819, 10.657842], [0.000944, 4.685283, 0.004883], [0.000944, 6.247825, 2.138001], [0.000944, 4.686026, 4.264943], [0.000944, 6.247825, 6.397283], [0.000944, 4.686026, 8.529623], [0.000944, 6.247825, 10.656566], [-1.352257, 7.029096, 0.004883], [-1.348741, 8.58937, 2.136725], [-1.351613, 7.028724, 4.264943], [-1.350582, 8.590081, 6.397283], [-1.351613, 7.028724, 8.529623], [-1.348741, 8.58937, 10.657842], [5.408344, 0.002474, 0.004883], [5.408344, 1.564835, 2.138309], [5.408344, 0.005528, 4.267949], [5.408344, 1.565023, 6.397283], [5.408344, 0.005528, 8.526617], [5.408344, 1.564835, 10.656258], [4.054264, 2.344082, 0.004883], [4.056456, 3.906373, 2.138309], [4.053128, 2.343426, 4.264086], [4.056619, 3.90628, 6.397283], [4.053128, 2.343426, 8.53048], [4.056456, 3.906373, 10.656258], [2.703412, 4.687554, 0.004883], [2.703624, 6.245914, 2.136725], [2.706057, 4.686027, 4.267949], [2.705161, 6.247153, 6.397283], [2.706057, 4.686027, 8.526617], [2.703624, 6.245914, 10.657842], [1.354145, 7.029096, 0.004883], [1.350629, 8.58937, 2.136725], [1.353501, 7.028724, 4.264943], [1.352471, 8.590081, 6.397283], [1.353501, 7.028724, 8.529623], [1.350629, 8.58937, 10.657842], [8.102344, 0.00508, 0.004883], [8.119011, 1.560856, 2.124472], [8.111498, 0.003415, 4.265076], [8.114187, 1.563642, 6.397283], [8.111498, 0.003415, 8.52949], [8.119011, 1.560856, 10.670094], [6.762424, 2.344082, 0.004883], [6.760232, 3.906373, 2.138309], [6.76356, 2.343426, 4.264086], [6.760069, 3.90628, 6.397283], [6.76356, 2.343426, 8.53048], [6.760232, 3.906373, 10.656258], [5.408344, 4.689418, 0.004883], [5.408344, 6.255869, 2.124472], [5.408344, 4.69073, 4.264086], [5.408344, 6.250298, 6.397283], [5.408344, 4.69073, 8.53048], [5.408344, 6.255869, 10.670094], [4.052669, 7.019323, 0.004883], [4.064172, 8.593731, 2.155646], [4.055804, 7.028083, 4.265076], [4.058239, 8.590305, 6.397283], [4.055804, 7.028083, 8.52949], [4.064172, 8.593731, 10.63892]]}}, {"cell": "clean Σ7(21-30) tilt boundary", "k_mesh": [4, 5, 2], "energy_eV": -518367.3519199305, "stress_GPa": [[-1.9468, 0.0, -0.1943], [0.0, -1.3993, 0.0], [-0.1943, 0.0, 0.2941]], "total_site_moment_bohr_magnetons": 0.0, "start_made_by": "relaxation in the learned potential PET-OMat", "start_angstrom": {"symbols": ["Ru", "Ru", "Ru", "Ru", "Ru", "Ru", "Ru", "Ru", "Ru", "Ru", "Ru", "Ru", "Ru", "Ru", "Ru", "Ru", "Ru", "Ru", "Ru", "Ru", "Ru", "Ru", "Ru", "Ru", "Ru", "Ru", "Ru", "Ru", "Ru", "Ru", "Ru", "Ru", "Ru", "Ru", "Ru", "Ru", "Ru", "Ru", "Ru", "Ru", "Ru", "Ru", "Ru", "Ru", "Ru", "Ru", "Ru", "Ru", "Ru", "Ru", "Ru", "Ru", "Ru", "Ru", "Ru", "Ru", "Ru", "Ru", "Ru", "Ru", "Ru", "Ru", "Ru", "Ru", "Ru", "Ru", "Ru", "Ru", "Ru", "Ru", "Ru", "Ru", "Ru", "Ru", "Ru", "Ru", "Ru", "Ru", "Ru", "Ru", "Ru", "Ru", "Ru", "Ru", "Ru", "Ru", "Ru", "Ru"], "cell": [[8.5232, 0.0, 0.0], [0.0, 7.153318, 0.0], [1.70464, 0.0, 19.963102]], "positions": [[2.776011, 2.467743, 15.39918], [4.81435, 0.773659, 15.719902], [2.808859, 4.809463, 16.422258], [4.910156, 3.308868, 16.615351], [2.728512, 0.270566, 17.133561], [4.891483, 5.930057, 17.470215], [2.756211, 2.788362, 18.078582], [4.881137, 1.284975, 18.338855], [2.767071, 5.379304, 18.95498], [4.892705, 3.832356, 19.229319], [2.755168, 0.773532, 19.828741], [3.191268, 6.391709, 0.158224], [1.053731, 3.332886, 0.757645], [3.179365, 1.785938, 1.031984], [1.065299, 5.880266, 1.648109], [3.190225, 4.376879, 1.908382], [1.054953, 1.235184, 2.516749], [3.217925, 6.894676, 2.853404], [1.03628, 3.856374, 3.371614], [3.137577, 2.355778, 3.564706], [1.132086, 6.391582, 4.267062], [3.170425, 4.697498, 4.587784], [1.891945, 6.044402, 14.569336], [4.115206, 4.350318, 14.248614], [1.859097, 1.232805, 13.546257], [4.0194, 6.885527, 13.353165], [1.939445, 3.847225, 12.834955], [4.038073, 2.353398, 12.4983], [1.911745, 6.365021, 11.889934], [4.048419, 4.861634, 11.62966], [1.900885, 1.802645, 11.013536], [4.036851, 0.255697, 10.739197], [1.912788, 4.350191, 10.139775], [4.033648, 2.81505, 9.847189], [1.909585, 6.909545, 9.247768], [4.045551, 5.362597, 8.973429], [1.898017, 2.303607, 8.357304], [4.034691, 0.800221, 8.097031], [1.908363, 4.811843, 7.488664], [4.006992, 3.318017, 7.15201], [1.927036, 0.279715, 6.6338], [4.087339, 5.932437, 6.440707], [1.83123, 2.814923, 5.738351], [4.054491, 1.120839, 5.417629], [7.037611, 2.467743, 15.39918], [9.07595, 0.773659, 15.719902], [7.070459, 4.809463, 16.422258], [9.171756, 3.308868, 16.615351], [6.990112, 0.270566, 17.133561], [9.153083, 5.930057, 17.470215], [7.017811, 2.788362, 18.078582], [9.142737, 1.284975, 18.338855], [7.028671, 5.379304, 18.95498], [9.154305, 3.832356, 19.229319], [7.016768, 0.773532, 19.828741], [7.452868, 6.391709, 0.158224], [5.315331, 3.332886, 0.757645], [7.440965, 1.785938, 1.031984], [5.326899, 5.880266, 1.648109], [7.451825, 4.376879, 1.908382], [5.316553, 1.235184, 2.516749], [7.479525, 6.894676, 2.853404], [5.29788, 3.856374, 3.371614], [7.399177, 2.355778, 3.564706], [5.393686, 6.391582, 4.267062], [7.432025, 4.697498, 4.587784], [6.153545, 6.044402, 14.569336], [8.376806, 4.350318, 14.248614], [6.120697, 1.232805, 13.546257], [8.281, 6.885527, 13.353165], [6.201045, 3.847225, 12.834955], [8.299673, 2.353398, 12.4983], [6.173345, 6.365021, 11.889934], [8.310019, 4.861634, 11.62966], [6.162485, 1.802645, 11.013536], [8.298451, 0.255697, 10.739197], [6.174388, 4.350191, 10.139775], [8.295248, 2.81505, 9.847189], [6.171185, 6.909545, 9.247768], [8.307151, 5.362597, 8.973429], [6.159617, 2.303607, 8.357304], [8.296291, 0.800221, 8.097031], [6.169963, 4.811843, 7.488664], [8.268592, 3.318017, 7.15201], [6.188636, 0.279715, 6.6338], [8.348939, 5.932437, 6.440707], [6.09283, 2.814923, 5.738351], [8.316091, 1.120839, 5.417629]]}, "relaxed_by_dft_angstrom": {"symbols": ["Ru", "Ru", "Ru", "Ru", "Ru", "Ru", "Ru", "Ru", "Ru", "Ru", "Ru", "Ru", "Ru", "Ru", "Ru", "Ru", "Ru", "Ru", "Ru", "Ru", "Ru", "Ru", "Ru", "Ru", "Ru", "Ru", "Ru", "Ru", "Ru", "Ru", "Ru", "Ru", "Ru", "Ru", "Ru", "Ru", "Ru", "Ru", "Ru", "Ru", "Ru", "Ru", "Ru", "Ru", "Ru", "Ru", "Ru", "Ru", "Ru", "Ru", "Ru", "Ru", "Ru", "Ru", "Ru", "Ru", "Ru", "Ru", "Ru", "Ru", "Ru", "Ru", "Ru", "Ru", "Ru", "Ru", "Ru", "Ru", "Ru", "Ru", "Ru", "Ru", "Ru", "Ru", "Ru", "Ru", "Ru", "Ru", "Ru", "Ru", "Ru", "Ru", "Ru", "Ru", "Ru", "Ru", "Ru", "Ru"], "cell": [[8.5232, 0.0, 0.0], [0.0, 7.153318, 0.0], [1.70464, 0.0, 19.963102]], "positions": [[2.792939, 2.470579, 15.385663], [4.820038, 0.774963, 15.722525], [2.79721, 4.809615, 16.422747], [4.915034, 3.316141, 16.624051], [2.727698, 0.266132, 17.116726], [4.895806, 5.927528, 17.459346], [2.752251, 2.7919, 18.072593], [4.882865, 1.288611, 18.333454], [2.772863, 5.387952, 18.953972], [4.893718, 3.840813, 19.221853], [2.755332, 0.76991, 19.826138], [3.191104, 6.395331, 0.160826], [1.052719, 3.324428, 0.765111], [3.173573, 1.777289, 1.032992], [1.063571, 5.87663, 1.65351], [3.194185, 4.373341, 1.914371], [1.05063, 1.237713, 2.527618], [3.218738, 6.89911, 2.870238], [1.031402, 3.849101, 3.362913], [3.149226, 2.355627, 3.564217], [1.126398, 6.390279, 4.264439], [3.153497, 4.694662, 4.601301], [1.875017, 6.047238, 14.582852], [4.109518, 4.351622, 14.24599], [1.870746, 1.232956, 13.545768], [4.014522, 6.8928, 13.344464], [1.940258, 3.842791, 12.851789], [4.03375, 2.350869, 12.509169], [1.915705, 6.368559, 11.895922], [4.046691, 4.86527, 11.635061], [1.895093, 1.811293, 11.014543], [4.035839, 0.264154, 10.746662], [1.912624, 4.346569, 10.142377], [4.033812, 2.818672, 9.844587], [1.910598, 6.901087, 9.240302], [4.051343, 5.353948, 8.972421], [1.899745, 2.299971, 8.351903], [4.030731, 0.796682, 8.091042], [1.912686, 4.814372, 7.477795], [4.006178, 3.322451, 7.135175], [1.931914, 0.272442, 6.6425], [4.07569, 5.932286, 6.441196], [1.836918, 2.81362, 5.740974], [4.071419, 1.118003, 5.404112], [7.054539, 2.470579, 15.385663], [9.081638, 0.774963, 15.722525], [7.05881, 4.809615, 16.422747], [9.176634, 3.316141, 16.624051], [6.989298, 0.266132, 17.116726], [9.157406, 5.927528, 17.459346], [7.013851, 2.7919, 18.072593], [9.144465, 1.288611, 18.333454], [7.034463, 5.387952, 18.953972], [9.155318, 3.840813, 19.221853], [7.016932, 0.76991, 19.826138], [7.452704, 6.395331, 0.160826], [5.314319, 3.324428, 0.765111], [7.435173, 1.777289, 1.032992], [5.325171, 5.87663, 1.65351], [7.455785, 4.373341, 1.914371], [5.31223, 1.237713, 2.527618], [7.480338, 6.89911, 2.870238], [5.293002, 3.849101, 3.362913], [7.410826, 2.355627, 3.564217], [5.387998, 6.390279, 4.264439], [7.415097, 4.694662, 4.601301], [6.136617, 6.047238, 14.582852], [8.371118, 4.351622, 14.24599], [6.132346, 1.232956, 13.545768], [8.276122, 6.8928, 13.344464], [6.201858, 3.842791, 12.851789], [8.29535, 2.350869, 12.509169], [6.177305, 6.368559, 11.895922], [8.308291, 4.86527, 11.635061], [6.156693, 1.811293, 11.014543], [8.297439, 0.264154, 10.746662], [6.174224, 4.346569, 10.142377], [8.295412, 2.818672, 9.844587], [6.172198, 6.901087, 9.240302], [8.312943, 5.353948, 8.972421], [6.161345, 2.299971, 8.351903], [8.292331, 0.796682, 8.091042], [6.174286, 4.814372, 7.477795], [8.267778, 3.322451, 7.135175], [6.193514, 0.272442, 6.6425], [8.33729, 5.932286, 6.441196], [6.098518, 2.81362, 5.740974], [8.333019, 1.118003, 5.404112]]}}, {"cell": "Σ7(21-30) tilt boundary with one Li", "site": "in place of one Ru, 0.1 Å from site 2, 10 neighbours at 2.55–2.84 Å and the next at 3.57", "energy_from_the_grain_eV": -0.686, "k_mesh": [4, 5, 2], "energy_eV": -512681.40396232606, "stress_GPa": [[-1.6741, -0.0866, -0.0297], [-0.0866, -1.0228, 0.2102], [-0.0297, 0.2102, 0.3208]], "total_site_moment_bohr_magnetons": 0.0, "start_made_by": "relaxation in the learned potential PET-OMat", "start_angstrom": {"symbols": ["Ru", "Ru", "Ru", "Ru", "Ru", "Ru", "Ru", "Ru", "Ru", "Ru", "Ru", "Ru", "Ru", "Ru", "Ru", "Ru", "Ru", "Ru", "Ru", "Ru", "Ru", "Ru", "Ru", "Ru", "Ru", "Ru", "Ru", "Ru", "Ru", "Ru", "Ru", "Ru", "Ru", "Ru", "Ru", "Ru", "Ru", "Ru", "Ru", "Ru", "Ru", "Ru", "Li", "Ru", "Ru", "Ru", "Ru", "Ru", "Ru", "Ru", "Ru", "Ru", "Ru", "Ru", "Ru", "Ru", "Ru", "Ru", "Ru", "Ru", "Ru", "Ru", "Ru", "Ru", "Ru", "Ru", "Ru", "Ru", "Ru", "Ru", "Ru", "Ru", "Ru", "Ru", "Ru", "Ru", "Ru", "Ru", "Ru", "Ru", "Ru", "Ru", "Ru", "Ru", "Ru", "Ru", "Ru", "Ru"], "cell": [[8.5232, 0.0, 0.0], [0.0, 7.153318, 0.0], [1.70464, 0.0, 19.963102]], "positions": [[2.793066, 2.476676, 15.391342], [4.822235, 0.782089, 15.728715], [2.801389, 4.817479, 16.427943], [4.916901, 3.32427, 16.631734], [2.730912, 0.276996, 17.126143], [4.89887, 5.937358, 17.467085], [2.755033, 2.802165, 18.079891], [4.885263, 1.299592, 18.345594], [2.774868, 5.398562, 18.960512], [4.897064, 3.851331, 19.228771], [2.760178, 0.781715, 19.836218], [3.192102, 6.405938, 0.171665], [1.055819, 3.338707, 0.766286], [3.179155, 1.793053, 1.054586], [1.062762, 5.88573, 1.659614], [3.200409, 4.383009, 1.912766], [1.061843, 1.256603, 2.545868], [3.215964, 6.906193, 2.878068], [1.034795, 3.868896, 3.338673], [3.159575, 2.372035, 3.617037], [1.11313, 6.41334, 4.274576], [3.13785, 4.754167, 4.603123], [1.876638, 6.048958, 14.587229], [4.111678, 4.35119, 14.250578], [1.873945, 1.233423, 13.547496], [4.016288, 6.893762, 13.349172], [1.942916, 3.840965, 12.856007], [4.035558, 2.347913, 12.509825], [1.918552, 6.36676, 11.900979], [4.050356, 4.861618, 11.642989], [1.897875, 1.812906, 11.000852], [4.038136, 0.259944, 10.748483], [1.915203, 4.341436, 10.147759], [4.03967, 2.816784, 9.846026], [1.912393, 6.878986, 9.241462], [4.06216, 5.346401, 8.988962], [1.904398, 2.287905, 8.365702], [4.02841, 0.794964, 8.085509], [1.924934, 4.845667, 7.487724], [4.000048, 3.320871, 7.127161], [1.9277, 0.249087, 6.646843], [4.092068, 5.896895, 6.459846], [1.749573, 2.778038, 5.710394], [4.057984, 1.103806, 5.381956], [7.054503, 2.476581, 15.392833], [9.084785, 0.7818, 15.727182], [7.062874, 4.817176, 16.428214], [9.179183, 3.324212, 16.630082], [6.991953, 0.276018, 17.125767], [9.160982, 5.937389, 17.466144], [7.01589, 2.801011, 18.078582], [9.147196, 1.299738, 18.341597], [7.036381, 5.399186, 18.95895], [9.157179, 3.8511, 19.226256], [7.018114, 0.781478, 19.836571], [7.455261, 6.408266, 0.16749], [5.315887, 3.332778, 0.771878], [7.439876, 1.789531, 1.044034], [5.326149, 5.887716, 1.657941], [7.444719, 4.385184, 1.908596], [5.321236, 1.24588, 2.537122], [7.475784, 6.912778, 2.875327], [5.289969, 3.858208, 3.372455], [7.424356, 2.369108, 3.574864], [5.377942, 6.39056, 4.272149], [7.42203, 4.700934, 4.594349], [6.137408, 6.049261, 14.589382], [8.374628, 4.350374, 14.250765], [6.135972, 1.233825, 13.550616], [8.278863, 6.892505, 13.349692], [6.204966, 3.8393, 12.859631], [8.300164, 2.347636, 12.509807], [6.179864, 6.366556, 11.903805], [8.310894, 4.861465, 11.642076], [6.15951, 1.806365, 11.017104], [8.299978, 0.259098, 10.750615], [6.176369, 4.340581, 10.153756], [8.296206, 2.814941, 9.844604], [6.172866, 6.899615, 9.245928], [8.309903, 5.346403, 8.986591], [6.160858, 2.28982, 8.350795], [8.300157, 0.795299, 8.092855], [6.180378, 4.803238, 7.487879], [8.251763, 3.301926, 7.135113], [6.190456, 0.258268, 6.652923], [8.337246, 5.902847, 6.458642], [6.088515, 2.815547, 5.744699], [8.274045, 1.097665, 5.440814]]}, "relaxed_by_dft_angstrom": {"symbols": ["Ru", "Ru", "Ru", "Ru", "Ru", "Ru", "Ru", "Ru", "Ru", "Ru", "Ru", "Ru", "Ru", "Ru", "Ru", "Ru", "Ru", "Ru", "Ru", "Ru", "Ru", "Ru", "Ru", "Ru", "Ru", "Ru", "Ru", "Ru", "Ru", "Ru", "Ru", "Ru", "Ru", "Ru", "Ru", "Ru", "Ru", "Ru", "Ru", "Ru", "Ru", "Ru", "Li", "Ru", "Ru", "Ru", "Ru", "Ru", "Ru", "Ru", "Ru", "Ru", "Ru", "Ru", "Ru", "Ru", "Ru", "Ru", "Ru", "Ru", "Ru", "Ru", "Ru", "Ru", "Ru", "Ru", "Ru", "Ru", "Ru", "Ru", "Ru", "Ru", "Ru", "Ru", "Ru", "Ru", "Ru", "Ru", "Ru", "Ru", "Ru", "Ru", "Ru", "Ru", "Ru", "Ru", "Ru", "Ru"], "cell": [[8.5232, 0.0, 0.0], [0.0, 7.153318, 0.0], [1.70464, 0.0, 19.963102]], "positions": [[2.793939, 2.473761, 15.39302], [4.826392, 0.78248, 15.729922], [2.804157, 4.816455, 16.43005], [4.918633, 3.324294, 16.629661], [2.733446, 0.273431, 17.125961], [4.901564, 5.93716, 17.465098], [2.758469, 2.802073, 18.079597], [4.88845, 1.298992, 18.340657], [2.779999, 5.399623, 18.961075], [4.89921, 3.851686, 19.229368], [2.76233, 0.783544, 19.83409], [3.198999, 6.405889, 0.171967], [1.061505, 3.339223, 0.766273], [3.181545, 1.793486, 1.053303], [1.064651, 5.880609, 1.662322], [3.204189, 4.385932, 1.914351], [1.073932, 1.253401, 2.534408], [3.217354, 6.90687, 2.864086], [1.039387, 3.866131, 3.341873], [3.167944, 2.366165, 3.605245], [1.128816, 6.414574, 4.280709], [3.149442, 4.743653, 4.612106], [1.876912, 6.048485, 14.586498], [4.109744, 4.352922, 14.251157], [1.867206, 1.235559, 13.546732], [4.014729, 6.894078, 13.350859], [1.940972, 3.840632, 12.85553], [4.03312, 2.350038, 12.514443], [1.916058, 6.368091, 11.903096], [4.044301, 4.865579, 11.64491], [1.89218, 1.812854, 11.001392], [4.034867, 0.260461, 10.748068], [1.911363, 4.339944, 10.1455], [4.032381, 2.813433, 9.843647], [1.909958, 6.882646, 9.233312], [4.060253, 5.354285, 8.989831], [1.894678, 2.298715, 8.368676], [4.02399, 0.802624, 8.088992], [1.923016, 4.831762, 7.494771], [3.999989, 3.318643, 7.134699], [1.913587, 0.263577, 6.645542], [4.08301, 5.909225, 6.458333], [1.745037, 2.744794, 5.706457], [4.048265, 1.118795, 5.398271], [7.053688, 2.475722, 15.394588], [9.087961, 0.781653, 15.728195], [7.066577, 4.817802, 16.429419], [9.17953, 3.322537, 16.628227], [6.996392, 0.273953, 17.12571], [9.162969, 5.93602, 17.465888], [7.01871, 2.800308, 18.079394], [9.150733, 1.299605, 18.338639], [7.041703, 5.399903, 18.960164], [9.159852, 3.849419, 19.224505], [7.021257, 0.781766, 19.835328], [7.461587, 6.408667, 0.167555], [5.320275, 3.330796, 0.771684], [7.442917, 1.789425, 1.044068], [5.328998, 5.885206, 1.656417], [7.452005, 4.38683, 1.906797], [5.330752, 1.242815, 2.5285], [7.478669, 6.914153, 2.875273], [5.296771, 3.858722, 3.374235], [7.435433, 2.374411, 3.571752], [5.37128, 6.402801, 4.273275], [7.44096, 4.712422, 4.574714], [6.136594, 6.047746, 14.589312], [8.37443, 4.349601, 14.249673], [6.133301, 1.233112, 13.550924], [8.278803, 6.889458, 13.351542], [6.201874, 3.839929, 12.860523], [8.295077, 2.348516, 12.508725], [6.178183, 6.364734, 11.90348], [8.308223, 4.863231, 11.642259], [6.153438, 1.808377, 11.0208], [8.297604, 0.259802, 10.75277], [6.172097, 4.339803, 10.154411], [8.293392, 2.812299, 9.844625], [6.168964, 6.902743, 9.248393], [8.307104, 5.346757, 8.983933], [6.154988, 2.285304, 8.351025], [8.297333, 0.79434, 8.101661], [6.170671, 4.808483, 7.488669], [8.240461, 3.299944, 7.146307], [6.182519, 0.259339, 6.656027], [8.345721, 5.886699, 6.457791], [6.09026, 2.829839, 5.738701], [8.2389, 1.081783, 5.443903]]}}, {"cell": "Σ7(21-30) tilt boundary with one Li", "site": "in place of one Ru, 0.1 Å from site 1, 10 neighbours at 2.42–2.65 Å and the next at 3.50", "energy_from_the_grain_eV": -0.637, "k_mesh": [4, 5, 2], "energy_eV": -512681.33641651185, "stress_GPa": [[-1.2692, 0.0201, -0.0136], [0.0201, -0.4851, -0.3135], [-0.0136, -0.3135, 1.7004]], "total_site_moment_bohr_magnetons": 0.0, "start_made_by": "relaxation in the learned potential PET-OMat", "start_angstrom": {"symbols": ["Ru", "Ru", "Li", "Ru", "Ru", "Ru", "Ru", "Ru", "Ru", "Ru", "Ru", "Ru", "Ru", "Ru", "Ru", "Ru", "Ru", "Ru", "Ru", "Ru", "Ru", "Ru", "Ru", "Ru", "Ru", "Ru", "Ru", "Ru", "Ru", "Ru", "Ru", "Ru", "Ru", "Ru", "Ru", "Ru", "Ru", "Ru", "Ru", "Ru", "Ru", "Ru", "Ru", "Ru", "Ru", "Ru", "Ru", "Ru", "Ru", "Ru", "Ru", "Ru", "Ru", "Ru", "Ru", "Ru", "Ru", "Ru", "Ru", "Ru", "Ru", "Ru", "Ru", "Ru", "Ru", "Ru", "Ru", "Ru", "Ru", "Ru", "Ru", "Ru", "Ru", "Ru", "Ru", "Ru", "Ru", "Ru", "Ru", "Ru", "Ru", "Ru", "Ru", "Ru", "Ru", "Ru", "Ru", "Ru"], "cell": [[8.5232, 0.0, 0.0], [0.0, 7.153318, 0.0], [1.70464, 0.0, 19.963102]], "positions": [[2.762556, 2.574703, 15.359087], [4.792808, 0.788799, 15.72342], [2.809594, 4.844204, 16.528452], [4.920165, 3.335029, 16.609753], [2.714081, 0.279549, 17.084439], [4.908249, 5.917551, 17.41302], [2.75742, 2.784985, 18.068341], [4.879115, 1.29304, 18.326768], [2.765344, 5.39525, 18.959558], [4.883881, 3.852327, 19.1922], [2.751815, 0.782207, 19.805129], [3.191207, 6.402198, 0.142439], [1.052507, 3.332288, 0.749866], [3.173285, 1.78455, 1.02368], [1.062759, 5.881233, 1.62505], [3.193808, 4.376285, 1.903974], [1.051158, 1.243654, 2.516529], [3.215768, 6.904041, 2.854858], [1.032901, 3.855262, 3.356112], [3.148391, 2.357848, 3.56465], [1.12671, 6.399973, 4.257631], [3.155096, 4.701328, 4.595844], [1.854165, 6.053967, 14.670914], [4.116291, 4.350807, 14.309346], [1.90461, 1.207339, 13.589086], [4.005261, 6.864335, 13.378363], [1.952636, 3.835956, 12.895388], [4.038498, 2.348446, 12.525884], [1.917874, 6.35543, 11.919095], [4.046262, 4.853771, 11.652759], [1.896111, 1.804776, 11.048149], [4.037183, 0.261109, 10.774188], [1.914447, 4.33946, 10.15901], [4.034439, 2.811961, 9.862143], [1.912849, 6.897355, 9.26439], [4.053244, 5.34915, 8.991808], [1.901766, 2.292804, 8.367186], [4.031088, 0.790551, 8.106509], [1.914762, 4.812077, 7.498376], [4.008134, 3.318136, 7.151873], [1.930768, 0.268671, 6.653057], [4.075112, 5.927448, 6.446996], [1.839246, 2.818648, 5.74895], [4.067525, 1.120601, 5.415234], [7.061234, 2.475789, 15.380683], [9.054726, 0.768335, 15.737596], [7.061863, 4.808307, 16.420007], [9.192263, 3.347648, 16.607777], [6.973133, 0.273384, 17.106111], [9.161704, 5.932202, 17.411939], [7.016305, 2.799628, 18.060886], [9.13804, 1.29972, 18.324639], [7.031525, 5.395882, 18.937364], [9.159758, 3.852166, 19.199322], [7.01547, 0.776963, 19.818012], [7.447956, 6.406337, 0.147793], [5.31187, 3.334348, 0.749564], [7.432799, 1.788355, 1.024174], [5.323428, 5.879613, 1.642842], [7.45389, 4.377029, 1.904264], [5.312903, 1.244024, 2.520128], [7.4806, 6.904114, 2.856334], [5.294048, 3.852503, 3.357168], [7.413825, 2.359092, 3.564998], [5.38624, 6.399714, 4.260185], [7.417682, 4.702835, 4.596454], [6.133647, 6.057936, 14.600827], [8.371096, 4.365494, 14.256699], [6.127101, 1.227197, 13.556335], [8.285711, 6.890217, 13.363557], [6.200738, 3.8438, 12.87149], [8.301136, 2.343904, 12.547145], [6.182195, 6.360453, 11.917386], [8.313468, 4.852763, 11.654144], [6.160414, 1.808592, 11.032664], [8.301549, 0.258506, 10.76902], [6.176409, 4.340803, 10.158301], [8.299604, 2.811784, 9.86388], [6.173319, 6.897522, 9.258367], [8.314062, 5.351336, 8.988057], [6.163215, 2.29357, 8.364869], [8.294245, 0.790491, 8.105828], [6.17527, 4.812115, 7.494094], [8.270163, 3.318098, 7.153535], [6.192279, 0.268484, 6.652319], [8.33902, 5.926393, 6.446808], [6.102345, 2.817884, 5.747868], [8.32976, 1.118918, 5.414696]]}, "relaxed_by_dft_angstrom": {"symbols": ["Ru", "Ru", "Li", "Ru", "Ru", "Ru", "Ru", "Ru", "Ru", "Ru", "Ru", "Ru", "Ru", "Ru", "Ru", "Ru", "Ru", "Ru", "Ru", "Ru", "Ru", "Ru", "Ru", "Ru", "Ru", "Ru", "Ru", "Ru", "Ru", "Ru", "Ru", "Ru", "Ru", "Ru", "Ru", "Ru", "Ru", "Ru", "Ru", "Ru", "Ru", "Ru", "Ru", "Ru", "Ru", "Ru", "Ru", "Ru", "Ru", "Ru", "Ru", "Ru", "Ru", "Ru", "Ru", "Ru", "Ru", "Ru", "Ru", "Ru", "Ru", "Ru", "Ru", "Ru", "Ru", "Ru", "Ru", "Ru", "Ru", "Ru", "Ru", "Ru", "Ru", "Ru", "Ru", "Ru", "Ru", "Ru", "Ru", "Ru", "Ru", "Ru", "Ru", "Ru", "Ru", "Ru", "Ru", "Ru"], "cell": [[8.5232, 0.0, 0.0], [0.0, 7.153318, 0.0], [1.70464, 0.0, 19.963102]], "positions": [[2.746033, 2.574052, 15.373941], [4.797969, 0.794126, 15.720583], [2.819678, 4.848031, 16.539522], [4.913972, 3.345523, 16.603871], [2.7187, 0.287021, 17.103531], [4.90917, 5.923783, 17.418581], [2.753115, 2.794509, 18.068002], [4.878051, 1.303217, 18.322998], [2.761367, 5.394592, 18.964072], [4.881509, 3.854885, 19.193803], [2.751142, 0.792631, 19.798496], [3.186428, 6.408315, 0.143157], [1.05196, 3.342007, 0.747017], [3.170762, 1.78997, 1.024894], [1.060317, 5.881693, 1.619524], [3.193431, 4.381081, 1.901289], [1.047579, 1.248202, 2.522862], [3.213425, 6.9049, 2.856453], [1.03348, 3.856428, 3.356799], [3.151833, 2.361437, 3.56419], [1.124967, 6.401864, 4.255443], [3.155003, 4.704025, 4.593296], [1.864973, 6.049692, 14.674709], [4.121348, 4.336183, 14.306952], [1.909934, 1.200964, 13.600079], [4.003365, 6.851034, 13.38064], [1.951714, 3.834399, 12.884309], [4.041696, 2.338947, 12.518776], [1.917316, 6.348171, 11.912419], [4.046979, 4.84731, 11.647384], [1.894825, 1.796479, 11.051155], [4.042511, 0.253026, 10.774779], [1.918071, 4.334491, 10.161573], [4.034608, 2.804528, 9.859196], [1.914546, 6.894285, 9.265741], [4.054871, 5.343966, 8.992764], [1.901685, 2.284434, 8.3668], [4.032547, 0.784126, 8.106921], [1.914485, 4.807197, 7.497077], [4.008957, 3.312806, 7.152752], [1.930617, 0.262877, 6.653359], [4.080239, 5.922764, 6.447447], [1.839735, 2.817973, 5.749014], [4.061746, 1.118863, 5.418606], [7.055291, 2.480566, 15.37622], [9.068305, 0.777206, 15.739032], [7.064593, 4.827029, 16.413668], [9.178788, 3.367471, 16.610069], [6.976608, 0.281724, 17.102331], [9.157186, 5.940257, 17.423492], [7.012694, 2.811477, 18.057494], [9.137959, 1.310043, 18.318873], [7.030391, 5.399756, 18.939201], [9.152377, 3.852231, 19.205574], [7.012798, 0.783226, 19.81546], [7.446933, 6.412648, 0.152669], [5.309524, 3.335117, 0.74862], [7.430556, 1.794411, 1.022467], [5.32054, 5.882185, 1.643569], [7.451505, 4.383179, 1.90388], [5.310791, 1.247712, 2.518077], [7.479617, 6.904091, 2.857298], [5.293635, 3.856057, 3.357962], [7.410615, 2.360817, 3.563381], [5.383784, 6.403376, 4.257909], [7.41852, 4.702785, 4.593956], [6.132087, 6.052557, 14.590023], [8.381136, 4.366099, 14.250034], [6.124984, 1.223502, 13.551762], [8.293742, 6.878808, 13.370126], [6.196336, 3.838592, 12.874429], [8.305732, 2.340737, 12.551004], [6.185158, 6.353129, 11.913992], [8.31511, 4.847851, 11.650607], [6.160684, 1.801647, 11.032038], [8.304635, 0.250902, 10.76922], [6.1802, 4.334939, 10.156044], [8.30008, 2.804313, 9.861648], [6.174724, 6.891392, 9.257689], [8.316051, 5.348096, 8.988315], [6.164234, 2.288507, 8.363669], [8.29479, 0.784895, 8.105762], [6.175951, 4.806909, 7.496762], [8.271648, 3.314377, 7.15645], [6.190917, 0.266478, 6.65138], [8.340098, 5.922864, 6.446915], [6.102801, 2.81783, 5.748064], [8.32813, 1.118761, 5.413724]]}}, {"cell": "Σ7(21-30) tilt boundary with one Li", "site": "in place of one Ru, 0.1 Å from site 3, 9 neighbours at 2.38–2.75 Å and the next at 3.15", "energy_from_the_grain_eV": -0.204, "k_mesh": [4, 5, 2], "energy_eV": -512680.9208995835, "stress_GPa": [[-1.7167, 0.0615, -0.1028], [0.0615, -0.8795, 0.1974], [-0.1028, 0.1974, 0.7052]], "total_site_moment_bohr_magnetons": 0.0, "start_made_by": "relaxation in the learned potential PET-OMat", "start_angstrom": {"symbols": ["Ru", "Ru", "Ru", "Ru", "Ru", "Ru", "Ru", "Ru", "Ru", "Ru", "Ru", "Ru", "Ru", "Ru", "Ru", "Ru", "Ru", "Ru", "Ru", "Ru", "Ru", "Ru", "Ru", "Ru", "Ru", "Ru", "Ru", "Ru", "Ru", "Ru", "Ru", "Ru", "Ru", "Ru", "Ru", "Ru", "Ru", "Ru", "Ru", "Ru", "Ru", "Ru", "Ru", "Ru", "Ru", "Ru", "Ru", "Ru", "Ru", "Ru", "Ru", "Ru", "Ru", "Ru", "Ru", "Ru", "Ru", "Ru", "Ru", "Ru", "Ru", "Ru", "Ru", "Ru", "Ru", "Li", "Ru", "Ru", "Ru", "Ru", "Ru", "Ru", "Ru", "Ru", "Ru", "Ru", "Ru", "Ru", "Ru", "Ru", "Ru", "Ru", "Ru", "Ru", "Ru", "Ru", "Ru", "Ru"], "cell": [[8.5232, 0.0, 0.0], [0.0, 7.153318, 0.0], [1.70464, 0.0, 19.963102]], "positions": [[2.783419, 2.479573, 15.398315], [4.818446, 0.782515, 15.726611], [2.796294, 4.822202, 16.432535], [4.909761, 3.328585, 16.636229], [2.724395, 0.281555, 17.128474], [4.892529, 5.94209, 17.471722], [2.746497, 2.808195, 18.086464], [4.877984, 1.30484, 18.342433], [2.768327, 5.40301, 18.966834], [4.887891, 3.858107, 19.234964], [2.75286, 0.786671, 19.837206], [3.185701, 6.410054, 0.175621], [1.051234, 3.341169, 0.782258], [3.167622, 1.794382, 1.045201], [1.055411, 5.897727, 1.670944], [3.185406, 4.393162, 1.934372], [1.052006, 1.260418, 2.546982], [3.224885, 6.913991, 2.89217], [1.027103, 3.881536, 3.382464], [3.145225, 2.374033, 3.580301], [1.130012, 6.389741, 4.268043], [3.136799, 4.704532, 4.617373], [1.875565, 6.043628, 14.587422], [4.111719, 4.344758, 14.250691], [1.8787, 1.226706, 13.552232], [4.017904, 6.884924, 13.349183], [1.943163, 3.833138, 12.855938], [4.039625, 2.341248, 12.511488], [1.919668, 6.35861, 11.898488], [4.051403, 4.853638, 11.638626], [1.900431, 1.798837, 11.017346], [4.041285, 0.251283, 10.74978], [1.91719, 4.332337, 10.142659], [4.040155, 2.807849, 9.847121], [1.913714, 6.885233, 9.243167], [4.055265, 5.339539, 8.976639], [1.908933, 2.279368, 8.353937], [4.03669, 0.783255, 8.097076], [1.918215, 4.79714, 7.473347], [4.019721, 3.309863, 7.127464], [1.934389, 0.248042, 6.643115], [4.086994, 5.923087, 6.451836], [1.832825, 2.801416, 5.750622], [4.059515, 1.12073, 5.423771], [7.046034, 2.479398, 15.397377], [9.080453, 0.782872, 15.727484], [7.058352, 4.821908, 16.431486], [9.171423, 3.329897, 16.637789], [6.986024, 0.281008, 17.127032], [9.154571, 5.941854, 17.469615], [7.009563, 2.808173, 18.086134], [9.140173, 1.306025, 18.345695], [7.028813, 5.403514, 18.964237], [9.151437, 3.859246, 19.246704], [7.008269, 0.787645, 19.835339], [7.446705, 6.41685, 0.167703], [5.304958, 3.340641, 0.777463], [7.429453, 1.789398, 1.044251], [5.321405, 5.889229, 1.671067], [7.446896, 4.390258, 1.903928], [5.295798, 1.263357, 2.529324], [7.471719, 6.96294, 2.865841], [5.278304, 3.88136, 3.378357], [7.394601, 2.388919, 3.588307], [5.375873, 6.390725, 4.264306], [7.402469, 4.77035, 4.554815], [6.137838, 6.043952, 14.586614], [8.373164, 4.344875, 14.250075], [6.140065, 1.226893, 13.550888], [8.279383, 6.88452, 13.347284], [6.20621, 3.833915, 12.854226], [8.300858, 2.340313, 12.511262], [6.18215, 6.358433, 11.897293], [8.313929, 4.854082, 11.634477], [6.162527, 1.79909, 11.01393], [8.302178, 0.252666, 10.747765], [6.180198, 4.332952, 10.143909], [8.302243, 2.800356, 9.84331], [6.177717, 6.883622, 9.239052], [8.320111, 5.337593, 8.966683], [6.167338, 2.282871, 8.357431], [8.298178, 0.762899, 8.080409], [6.188177, 4.794261, 7.473582], [8.271923, 3.308885, 7.162446], [6.19412, 0.265396, 6.637594], [8.320748, 5.921274, 6.420767], [6.153959, 2.752237, 5.697625], [8.349717, 1.113966, 5.405299]]}, "relaxed_by_dft_angstrom": {"symbols": ["Ru", "Ru", "Ru", "Ru", "Ru", "Ru", "Ru", "Ru", "Ru", "Ru", "Ru", "Ru", "Ru", "Ru", "Ru", "Ru", "Ru", "Ru", "Ru", "Ru", "Ru", "Ru", "Ru", "Ru", "Ru", "Ru", "Ru", "Ru", "Ru", "Ru", "Ru", "Ru", "Ru", "Ru", "Ru", "Ru", "Ru", "Ru", "Ru", "Ru", "Ru", "Ru", "Ru", "Ru", "Ru", "Ru", "Ru", "Ru", "Ru", "Ru", "Ru", "Ru", "Ru", "Ru", "Ru", "Ru", "Ru", "Ru", "Ru", "Ru", "Ru", "Ru", "Ru", "Ru", "Ru", "Li", "Ru", "Ru", "Ru", "Ru", "Ru", "Ru", "Ru", "Ru", "Ru", "Ru", "Ru", "Ru", "Ru", "Ru", "Ru", "Ru", "Ru", "Ru", "Ru", "Ru", "Ru", "Ru"], "cell": [[8.5232, 0.0, 0.0], [0.0, 7.153318, 0.0], [1.70464, 0.0, 19.963102]], "positions": [[2.780112, 2.478276, 15.401865], [4.818968, 0.779118, 15.727768], [2.800561, 4.82133, 16.433796], [4.908576, 3.32567, 16.633032], [2.726137, 0.28063, 17.133592], [4.893154, 5.93966, 17.473761], [2.74749, 2.806695, 18.08778], [4.879479, 1.304005, 18.340779], [2.771933, 5.401438, 18.967518], [4.892332, 3.854103, 19.235837], [2.758891, 0.782455, 19.836593], [3.190393, 6.405043, 0.173217], [1.051852, 3.338727, 0.77962], [3.169977, 1.790084, 1.050124], [1.061603, 5.890943, 1.670976], [3.186963, 4.39018, 1.925973], [1.048204, 1.255586, 2.562236], [3.230613, 6.906989, 2.896025], [1.053209, 3.871013, 3.373865], [3.159073, 2.366598, 3.586269], [1.140944, 6.38022, 4.278073], [3.151184, 4.699697, 4.617977], [1.874498, 6.039748, 14.586735], [4.11172, 4.341923, 14.2497], [1.8793, 1.224724, 13.553207], [4.01732, 6.882458, 13.350135], [1.939984, 3.835685, 12.857762], [4.036007, 2.344064, 12.50823], [1.916698, 6.361006, 11.897143], [4.048239, 4.856001, 11.638885], [1.893251, 1.800375, 11.019512], [4.038882, 0.255437, 10.750176], [1.913233, 4.333933, 10.143277], [4.035744, 2.81044, 9.849813], [1.908496, 6.884557, 9.243911], [4.049387, 5.34032, 8.979106], [1.903333, 2.284424, 8.35665], [4.029674, 0.787689, 8.098066], [1.909556, 4.797718, 7.474506], [4.015643, 3.320087, 7.128228], [1.929545, 0.252709, 6.642581], [4.087875, 5.919471, 6.459267], [1.828108, 2.806352, 5.752318], [4.044528, 1.122741, 5.440572], [7.044763, 2.476757, 15.398055], [9.082671, 0.78185, 15.727599], [7.057477, 4.819968, 16.431638], [9.170363, 3.327875, 16.634469], [6.987508, 0.279834, 17.1288], [9.155043, 5.940738, 17.463904], [7.009913, 2.805685, 18.08586], [9.141079, 1.306058, 18.346506], [7.032721, 5.399869, 18.962484], [9.15461, 3.858861, 19.244817], [7.009348, 0.782612, 19.830611], [7.452058, 6.412199, 0.167977], [5.312311, 3.336411, 0.778524], [7.435546, 1.791007, 1.041705], [5.324637, 5.880456, 1.666112], [7.451249, 4.387267, 1.902556], [5.309619, 1.255332, 2.525475], [7.468074, 6.946926, 2.856686], [5.281741, 3.883447, 3.384116], [7.383855, 2.386294, 3.588149], [5.378495, 6.389596, 4.271542], [7.44173, 4.778562, 4.519674], [6.140072, 6.044083, 14.584658], [8.371276, 4.344669, 14.248404], [6.134285, 1.228056, 13.550282], [8.279273, 6.886906, 13.34595], [6.204236, 3.836465, 12.854926], [8.297998, 2.342307, 12.515472], [6.180012, 6.362009, 11.897549], [8.308855, 4.858413, 11.63343], [6.158261, 1.800722, 11.014748], [8.299587, 0.256208, 10.746521], [6.173512, 4.335851, 10.142187], [8.298659, 2.803678, 9.843579], [6.168561, 6.886316, 9.237558], [8.314164, 5.340761, 8.964242], [6.161203, 2.284931, 8.354196], [8.291265, 0.770597, 8.074612], [6.184365, 4.802676, 7.489569], [8.268858, 3.307343, 7.178968], [6.18739, 0.270257, 6.63358], [8.316912, 5.931274, 6.412817], [6.147654, 2.786223, 5.685446], [8.345019, 1.125667, 5.403227]]}}, {"cell": "clean (11-22) twin boundary", "k_mesh": [5, 5, 2], "energy_eV": -471251.61963105586, "stress_GPa": [[1.8758, 0.0, -0.0], [0.0, 1.0378, 0.0626], [-0.0, 0.0626, -0.0302]], "total_site_moment_bohr_magnetons": 0.0, "start_made_by": "relaxation in the learned potential PET-OMat", "start_angstrom": {"symbols": ["Ru", "Ru", "Ru", "Ru", "Ru", "Ru", "Ru", "Ru", "Ru", "Ru", "Ru", "Ru", "Ru", "Ru", "Ru", "Ru", "Ru", "Ru", "Ru", "Ru", "Ru", "Ru", "Ru", "Ru", "Ru", "Ru", "Ru", "Ru", "Ru", "Ru", "Ru", "Ru", "Ru", "Ru", "Ru", "Ru", "Ru", "Ru", "Ru", "Ru", "Ru", "Ru", "Ru", "Ru", "Ru", "Ru", "Ru", "Ru", "Ru", "Ru", "Ru", "Ru", "Ru", "Ru", "Ru", "Ru", "Ru", "Ru", "Ru", "Ru", "Ru", "Ru", "Ru", "Ru", "Ru", "Ru", "Ru", "Ru", "Ru", "Ru", "Ru", "Ru", "Ru", "Ru", "Ru", "Ru", "Ru", "Ru", "Ru", "Ru"], "cell": [[4.682946, 5.046903, -0.0], [-4.682946, 5.046903, -0.0], [0.0, -1.429956, 23.09771]], "positions": [[1.936356, 5.600171, 18.012226], [-1.932537, 3.076719, 18.012226], [-0.398132, -0.16113, 19.093845], [0.40195, 2.362321, 19.093845], [1.94678, 4.169196, 20.263036], [-1.942961, 1.645745, 20.263036], [-0.384989, 3.447389, 21.38852], [0.388808, 0.923937, 21.38852], [-2.73082, 2.715819, 22.542495], [2.734638, 5.239271, 22.542495], [-0.389347, 8.474634, 0.574299], [0.393165, 5.951182, 0.574299], [1.956483, 2.696162, 1.728274], [-1.952665, 5.219613, 1.728274], [-0.394693, 7.021257, 2.853759], [-4.284434, 4.497806, 2.853759], [-2.739604, 6.30468, 4.02295], [2.743423, 3.781229, 4.02295], [-0.405117, 5.590282, 5.104569], [0.408935, 8.113734, 5.104569], [-0.401537, 6.307587, 16.762403], [0.405355, 3.784136, 16.762403], [1.936608, 5.595296, 15.511534], [2.750156, 3.071845, 15.511534], [-0.398147, 4.881123, 14.43096], [0.401965, 2.357672, 14.43096], [1.9464, 4.161735, 13.259635], [-1.942581, 1.638284, 13.259635], [-0.386938, 3.440941, 12.138965], [0.390757, 5.964393, 12.138965], [1.954535, 2.702609, 10.977829], [2.73223, 5.22606, 10.977829], [-0.395073, 1.981815, 9.85716], [0.398891, 4.505266, 9.85716], [1.943326, 6.30933, 8.685835], [2.743438, 3.785878, 8.685835], [-0.404865, 5.595157, 7.605261], [0.408683, 3.071705, 7.605261], [1.939936, 4.882866, 6.354392], [-1.936118, 7.406317, 6.354392], [-2.74659, 5.600171, 18.012226], [2.750408, 3.076719, 18.012226], [-0.398132, 4.885773, 19.093845], [0.40195, 7.409224, 19.093845], [-2.736166, 4.169196, 20.263036], [-1.942961, 6.692647, 20.263036], [4.297956, 3.447389, 21.38852], [0.388808, 5.97084, 21.38852], [1.952126, 2.715819, 22.542495], [-1.948308, 5.239271, 22.542495], [-0.389347, 3.427731, 0.574299], [0.393165, 0.904279, 0.574299], [1.956483, 7.743064, 1.728274], [2.730281, 5.219613, 1.728274], [-0.394693, 1.974354, 2.853759], [0.398511, 4.497806, 2.853759], [1.943341, 6.30468, 4.02295], [-1.939523, 3.781229, 4.02295], [-0.405117, 0.54338, 5.104569], [0.408935, 3.066831, 5.104569], [-0.401537, 1.260684, 16.762403], [-4.277591, 3.784136, 16.762403], [-2.746338, 5.595296, 15.511534], [-1.93279, 3.071845, 15.511534], [-0.398147, -0.16578, 14.43096], [0.401965, 7.404574, 14.43096], [-2.736546, 4.161735, 13.259635], [-1.942581, 6.685187, 13.259635], [-0.386938, 8.487844, 12.138965], [0.390757, 0.91749, 12.138965], [-2.728411, 2.702609, 10.977829], [-1.950716, 5.22606, 10.977829], [-0.395073, 7.028718, 9.85716], [-4.284054, 4.505266, 9.85716], [-2.73962, 6.30933, 8.685835], [-1.939508, 3.785878, 8.685835], [-0.404865, 0.548254, 7.605261], [0.408683, 8.118608, 7.605261], [-2.743009, 4.882866, 6.354392], [-1.936118, 2.359414, 6.354392]]}, "relaxed_by_dft_angstrom": {"symbols": ["Ru", "Ru", "Ru", "Ru", "Ru", "Ru", "Ru", "Ru", "Ru", "Ru", "Ru", "Ru", "Ru", "Ru", "Ru", "Ru", "Ru", "Ru", "Ru", "Ru", "Ru", "Ru", "Ru", "Ru", "Ru", "Ru", "Ru", "Ru", "Ru", "Ru", "Ru", "Ru", "Ru", "Ru", "Ru", "Ru", "Ru", "Ru", "Ru", "Ru", "Ru", "Ru", "Ru", "Ru", "Ru", "Ru", "Ru", "Ru", "Ru", "Ru", "Ru", "Ru", "Ru", "Ru", "Ru", "Ru", "Ru", "Ru", "Ru", "Ru", "Ru", "Ru", "Ru", "Ru", "Ru", "Ru", "Ru", "Ru", "Ru", "Ru", "Ru", "Ru", "Ru", "Ru", "Ru", "Ru", "Ru", "Ru", "Ru", "Ru"], "cell": [[4.682946, 5.046903, 0.0], [-4.682946, 5.046903, 0.0], [0.0, -1.429956, 23.09771]], "positions": [[1.939258, 5.599033, 18.01309], [-1.93544, 3.075581, 18.01309], [-0.406529, -0.155664, 19.085657], [0.410347, 2.367787, 19.085657], [1.948109, 4.169616, 20.267463], [-1.94429, 1.646165, 20.267463], [-0.388038, 3.449269, 21.385978], [0.391856, 0.925818, 21.385978], [-2.73107, 2.711311, 22.546359], [2.734889, 5.234763, 22.546359], [-0.389597, 8.479142, 0.570435], [0.393416, 5.95569, 0.570435], [1.953435, 2.694281, 1.730817], [-1.949617, 5.217732, 1.730817], [-0.393364, 7.020837, 2.849332], [-4.285763, 4.497385, 2.849332], [-2.748002, 6.299214, 4.031138], [2.75182, 3.775763, 4.031138], [-0.402215, 5.59142, 5.103704], [0.406033, 8.114872, 5.103704], [-0.407131, 6.328487, 16.761617], [0.41095, 3.805036, 16.761617], [1.941139, 5.592477, 15.512982], [2.745625, 3.069026, 15.512982], [-0.407214, 4.881771, 14.439165], [0.411032, 2.35832, 14.439165], [1.949992, 4.158378, 13.253565], [-1.946174, 1.634926, 13.253565], [-0.389799, 3.446224, 12.144681], [0.393618, 5.969675, 12.144681], [1.951674, 2.697327, 10.972114], [2.735091, 5.220778, 10.972114], [-0.391481, 1.985172, 9.86323], [0.395299, 4.508624, 9.86323], [1.934259, 6.308682, 8.67763], [2.752505, 3.78523, 8.67763], [-0.400334, 5.597976, 7.603812], [0.404152, 3.074524, 7.603812], [1.934342, 4.861966, 6.355178], [-1.930523, 7.385417, 6.355178], [-2.743688, 5.599033, 18.01309], [2.747506, 3.075581, 18.01309], [-0.406529, 4.891239, 19.085657], [0.410347, 7.41469, 19.085657], [-2.734837, 4.169616, 20.267463], [-1.94429, 6.693068, 20.267463], [4.294908, 3.449269, 21.385978], [0.391856, 5.972721, 21.385978], [1.951876, 2.711311, 22.546359], [-1.948057, 5.234763, 22.546359], [-0.389597, 3.432239, 0.570435], [0.393416, 0.908787, 0.570435], [1.953435, 7.741184, 1.730817], [2.733329, 5.217732, 1.730817], [-0.393364, 1.973934, 2.849332], [0.397183, 4.497385, 2.849332], [1.934944, 6.299214, 4.031138], [-1.931126, 3.775763, 4.031138], [-0.402215, 0.544517, 5.103704], [0.406033, 3.067969, 5.103704], [-0.407131, 1.281584, 16.761617], [-4.271996, 3.805036, 16.761617], [-2.741807, 5.592477, 15.512982], [-1.937321, 3.069026, 15.512982], [-0.407214, -0.165132, 14.439165], [0.411032, 7.405223, 14.439165], [-2.732954, 4.158378, 13.253565], [-1.946174, 6.681829, 13.253565], [-0.389799, 8.493127, 12.144681], [0.393618, 0.922772, 12.144681], [-2.731272, 2.697327, 10.972114], [-1.947855, 5.220778, 10.972114], [-0.391481, 7.032075, 9.86323], [-4.287647, 4.508624, 9.86323], [-2.748687, 6.308682, 8.67763], [-1.930441, 3.78523, 8.67763], [-0.400334, 0.551073, 7.603812], [0.404152, 8.121427, 7.603812], [-2.748604, 4.861966, 6.355178], [-1.930523, 2.338514, 6.355178]]}}, {"cell": "(11-22) twin boundary with one Li", "site": "in place of one Ru, 0.0 Å from site 1, with like sites only 2.50 Å apart, 11 neighbours at 2.51–2.77 Å and the next at 3.64", "energy_from_the_grain_eV": -0.302, "k_mesh": [5, 5, 2], "energy_eV": -465565.2856987556, "stress_GPa": [[2.2792, -0.0776, 0.0516], [-0.0776, 1.4821, 0.2802], [0.0516, 0.2802, 0.5878]], "total_site_moment_bohr_magnetons": 0.0, "start_made_by": "relaxation in the learned potential PET-OMat", "start_angstrom": {"symbols": ["Ru", "Ru", "Ru", "Ru", "Ru", "Ru", "Ru", "Ru", "Ru", "Ru", "Ru", "Ru", "Ru", "Ru", "Ru", "Ru", "Ru", "Ru", "Ru", "Ru", "Ru", "Ru", "Ru", "Ru", "Ru", "Ru", "Ru", "Ru", "Ru", "Ru", "Ru", "Ru", "Ru", "Ru", "Ru", "Ru", "Ru", "Ru", "Ru", "Ru", "Ru", "Ru", "Ru", "Ru", "Ru", "Ru", "Ru", "Ru", "Ru", "Ru", "Ru", "Ru", "Ru", "Ru", "Ru", "Ru", "Ru", "Ru", "Ru", "Ru", "Ru", "Ru", "Ru", "Ru", "Ru", "Ru", "Ru", "Ru", "Ru", "Ru", "Ru", "Ru", "Ru", "Ru", "Ru", "Ru", "Li", "Ru", "Ru", "Ru"], "cell": [[4.682946, 5.046903, 0.0], [-4.682946, 5.046903, 0.0], [0.0, -1.429956, 23.09771]], "positions": [[1.942287, 5.602717, 18.017071], [-1.930669, 3.079621, 18.016329], [-0.402427, -0.151017, 19.091732], [0.414318, 2.371838, 19.090064], [1.952391, 4.174794, 20.273384], [-1.940085, 1.651775, 20.273114], [-0.383754, 3.455429, 21.39287], [0.396111, 0.931681, 21.394427], [-2.725267, 2.718168, 22.555398], [2.739753, 5.241261, 22.554568], [-0.384407, 8.486766, 0.580967], [0.397977, 5.96267, 0.579315], [1.962109, 2.702661, 1.741614], [-1.94328, 5.225591, 1.741852], [-0.3837, 7.028825, 2.862526], [-4.281156, 4.505759, 2.866398], [-2.739158, 6.306327, 4.044274], [2.762535, 3.789438, 4.047101], [-0.397522, 5.60015, 5.109565], [0.411565, 8.130884, 5.122894], [-0.404048, 6.329429, 16.763629], [0.414418, 3.80471, 16.763463], [1.943895, 5.589857, 15.514469], [2.747723, 3.067519, 15.515016], [-0.405519, 4.880255, 14.439149], [0.412477, 2.356218, 14.438061], [1.953039, 4.15635, 13.250449], [-1.945407, 1.630047, 13.254124], [-0.386438, 3.436492, 12.132262], [0.39382, 5.962921, 12.14156], [1.955815, 2.692595, 10.972047], [2.738397, 5.22396, 10.956886], [-0.400473, 1.990223, 9.881621], [0.400043, 4.498607, 9.85827], [1.923782, 6.317717, 8.684721], [2.758495, 3.771821, 8.68352], [-0.398638, 5.582718, 7.609409], [0.377876, 3.051425, 7.582987], [1.931268, 4.859877, 6.34708], [-1.923129, 7.38694, 6.379871], [-2.740775, 5.602751, 18.016914], [2.752563, 3.07974, 18.016656], [-0.402474, 4.895649, 19.091751], [0.414045, 7.418608, 19.089975], [-2.730786, 4.174815, 20.27328], [-1.940084, 6.69849, 20.273158], [4.299383, 3.454994, 21.393968], [0.396486, 5.978776, 21.393983], [1.956937, 2.718083, 22.555635], [-1.942959, 5.241957, 22.553847], [-0.384869, 3.437966, 0.581181], [0.398555, 0.916986, 0.581583], [1.95568, 7.75429, 1.741707], [2.73838, 5.225893, 1.741815], [-0.385305, 1.973742, 2.869287], [0.404401, 4.503427, 2.856385], [1.940326, 6.304915, 4.045749], [-1.927416, 3.780413, 4.02685], [-0.377471, 0.555712, 5.130874], [0.406488, 3.078029, 5.114706], [-0.404082, 1.282154, 16.764912], [-4.268491, 3.805439, 16.764494], [-2.738348, 5.591443, 15.513887], [-1.934356, 3.067167, 15.513455], [-0.405447, -0.167129, 14.438266], [0.413757, 7.401718, 14.44012], [-2.730001, 4.155548, 13.254521], [-1.942979, 6.681452, 13.248854], [-0.390169, 8.490149, 12.143636], [0.398519, 0.915313, 12.149828], [-2.734416, 2.696157, 10.974137], [-1.946903, 5.216163, 10.977245], [-0.391325, 7.021521, 9.847422], [-4.299799, 4.488058, 9.854086], [-2.727745, 6.314752, 8.688896], [-1.934542, 3.784341, 8.673352], [-0.388293, 0.54991, 7.628549], [0.41198, 8.120642, 7.61707], [-2.736061, 4.877732, 6.345222], [-1.920528, 2.331355, 6.352265]]}, "relaxed_by_dft_angstrom": {"symbols": ["Ru", "Ru", "Ru", "Ru", "Ru", "Ru", "Ru", "Ru", "Ru", "Ru", "Ru", "Ru", "Ru", "Ru", "Ru", "Ru", "Ru", "Ru", "Ru", "Ru", "Ru", "Ru", "Ru", "Ru", "Ru", "Ru", "Ru", "Ru", "Ru", "Ru", "Ru", "Ru", "Ru", "Ru", "Ru", "Ru", "Ru", "Ru", "Ru", "Ru", "Ru", "Ru", "Ru", "Ru", "Ru", "Ru", "Ru", "Ru", "Ru", "Ru", "Ru", "Ru", "Ru", "Ru", "Ru", "Ru", "Ru", "Ru", "Ru", "Ru", "Ru", "Ru", "Ru", "Ru", "Ru", "Ru", "Ru", "Ru", "Ru", "Ru", "Ru", "Ru", "Ru", "Ru", "Ru", "Ru", "Li", "Ru", "Ru", "Ru"], "cell": [[4.682946, 5.046903, 0.0], [-4.682946, 5.046903, 0.0], [0.0, -1.429956, 23.09771]], "positions": [[1.944555, 5.601225, 18.014485], [-1.9309, 3.07972, 18.018351], [-0.402844, -0.15291, 19.090637], [0.415754, 2.371369, 19.091316], [1.954464, 4.173751, 20.273894], [-1.942025, 1.650202, 20.272296], [-0.382897, 3.454959, 21.391693], [0.396906, 0.930922, 21.393734], [-2.725713, 2.718435, 22.556231], [2.739487, 5.240937, 22.556203], [-0.38143, 8.486493, 0.579795], [0.397471, 5.961574, 0.579782], [1.962134, 2.702294, 1.740729], [-1.94111, 5.227339, 1.739782], [-0.386432, 7.029987, 2.861489], [-4.281152, 4.507117, 2.869922], [-2.731829, 6.315401, 4.043718], [2.764123, 3.791489, 4.043249], [-0.394101, 5.595919, 5.111145], [0.414441, 8.127924, 5.12357], [-0.404153, 6.328174, 16.763178], [0.412779, 3.805041, 16.765158], [1.943227, 5.589121, 15.514117], [2.747807, 3.066452, 15.513025], [-0.404826, 4.87556, 14.444519], [0.411231, 2.355053, 14.439135], [1.951634, 4.153871, 13.252324], [-1.945603, 1.626452, 13.256141], [-0.384554, 3.43881, 12.119503], [0.391552, 5.960644, 12.140099], [1.953986, 2.690465, 10.974278], [2.736973, 5.233322, 10.957695], [-0.404216, 1.989832, 9.875858], [0.401566, 4.496644, 9.854271], [1.931252, 6.315437, 8.689885], [2.758846, 3.761091, 8.693581], [-0.396069, 5.576604, 7.603813], [0.372327, 3.057755, 7.57157], [1.948743, 4.868964, 6.356329], [-1.923248, 7.391014, 6.381072], [-2.739819, 5.600341, 18.015488], [2.751269, 3.077912, 18.015443], [-0.40241, 4.893371, 19.093917], [0.414624, 7.416775, 19.089582], [-2.729948, 4.175004, 20.274755], [-1.941198, 6.69712, 20.273593], [4.300406, 3.453624, 21.393179], [0.397623, 5.978078, 21.395411], [1.955823, 2.717362, 22.555674], [-1.942123, 5.241539, 22.553007], [-0.385258, 3.434485, 0.577256], [0.397402, 0.917643, 0.584113], [1.957128, 7.760097, 1.746514], [2.739203, 5.221213, 1.739885], [-0.385404, 1.97354, 2.874124], [0.40558, 4.505749, 2.854692], [1.938542, 6.305925, 4.046027], [-1.926359, 3.781996, 4.030039], [-0.380823, 0.550771, 5.120772], [0.406604, 3.084175, 5.113765], [-0.403042, 1.281581, 16.766388], [-4.26976, 3.802821, 16.76723], [-2.74025, 5.590676, 15.51282], [-1.935375, 3.067773, 15.513574], [-0.406309, -0.160793, 14.434328], [0.412834, 7.403607, 14.441949], [-2.732212, 4.155784, 13.255394], [-1.943912, 6.686688, 13.246507], [-0.39046, 8.48765, 12.14685], [0.397823, 0.912982, 12.147017], [-2.73457, 2.692187, 10.979822], [-1.949352, 5.215894, 10.976426], [-0.39407, 7.029972, 9.838212], [-4.302128, 4.488367, 9.853286], [-2.721023, 6.32433, 8.699474], [-1.945435, 3.797532, 8.667311], [-0.387841, 0.539254, 7.633123], [0.415035, 8.106968, 7.622339], [-2.749058, 4.876779, 6.340756], [-1.923022, 2.342915, 6.355965]]}}, {"cell": "(11-22) twin boundary with one Li", "site": "in place of one Ru, 0.1 Å from site 3, with like sites only 2.65 Å apart, 12 neighbours at 2.61–2.76 Å and the next at 3.75", "energy_from_the_grain_eV": -0.297, "k_mesh": [5, 5, 2], "energy_eV": -465565.2814933634, "stress_GPa": [[1.9912, -0.0422, 0.0057], [-0.0422, 1.2254, 0.0689], [0.0057, 0.0689, 0.3819]], "total_site_moment_bohr_magnetons": 0.0, "start_made_by": "relaxation in the learned potential PET-OMat", "start_angstrom": {"symbols": ["Ru", "Ru", "Ru", "Ru", "Ru", "Ru", "Ru", "Ru", "Ru", "Ru", "Ru", "Ru", "Ru", "Ru", "Ru", "Ru", "Ru", "Ru", "Ru", "Ru", "Ru", "Ru", "Ru", "Ru", "Ru", "Ru", "Ru", "Ru", "Ru", "Ru", "Ru", "Ru", "Ru", "Ru", "Ru", "Ru", "Ru", "Ru", "Ru", "Ru", "Ru", "Ru", "Ru", "Ru", "Ru", "Ru", "Ru", "Ru", "Ru", "Ru", "Ru", "Ru", "Ru", "Ru", "Ru", "Ru", "Ru", "Ru", "Ru", "Ru", "Ru", "Li", "Ru", "Ru", "Ru", "Ru", "Ru", "Ru", "Ru", "Ru", "Ru", "Ru", "Ru", "Ru", "Ru", "Ru", "Ru", "Ru", "Ru", "Ru"], "cell": [[4.682946, 5.046903, 0.0], [-4.682946, 5.046903, 0.0], [0.0, -1.429956, 23.09771]], "positions": [[1.944246, 5.607123, 18.022271], [-1.91203, 3.081274, 18.02173], [-0.400876, -0.143124, 19.089513], [0.418571, 2.366331, 19.074029], [1.949119, 4.173768, 20.271241], [-1.936474, 1.648728, 20.272327], [-0.382597, 3.454704, 21.386719], [0.398338, 0.931368, 21.389846], [-2.727368, 2.717676, 22.548667], [2.736515, 5.239734, 22.549216], [-0.386044, 8.48338, 0.571765], [0.397246, 5.95978, 0.57253], [1.956475, 2.698418, 1.733839], [-1.946625, 5.222566, 1.733327], [-0.39055, 7.02523, 2.852427], [-4.283143, 4.501494, 2.852886], [-2.745317, 6.303366, 4.035004], [2.754623, 3.77992, 4.035446], [-0.398526, 5.595412, 5.108769], [0.408431, 8.118587, 5.108858], [-0.3871, 6.311861, 16.765662], [0.418178, 3.810006, 16.766208], [1.94733, 5.59786, 15.514535], [2.730989, 3.058426, 15.533663], [-0.400001, 4.885222, 14.442845], [0.417167, 2.354464, 14.460598], [1.950209, 4.160021, 13.259405], [-1.939118, 1.634251, 13.2583], [-0.384549, 3.449387, 12.153811], [0.395765, 5.977533, 12.160511], [1.953665, 2.697136, 10.982754], [2.736239, 5.223811, 10.979595], [-0.388771, 1.988454, 9.870085], [0.398638, 4.510134, 9.87091], [1.936776, 6.311319, 8.685327], [2.755097, 3.787735, 8.685114], [-0.39759, 5.600824, 7.611268], [0.407228, 3.077354, 7.609854], [1.93731, 4.865217, 6.360471], [-1.927621, 7.387645, 6.360915], [-2.749603, 5.599716, 18.00478], [2.73429, 3.067403, 18.000701], [-0.398468, 4.897079, 19.092213], [0.418876, 7.408631, 19.101095], [-2.73228, 4.166689, 20.258632], [-1.943873, 6.696053, 20.267241], [4.29377, 3.456239, 21.391076], [0.39445, 5.983121, 21.380279], [1.954353, 2.712763, 22.54514], [-1.94561, 5.23877, 22.544027], [-0.386675, 3.437296, 0.572957], [0.396342, 0.913396, 0.572329], [1.956076, 7.74595, 1.73324], [2.735464, 5.222117, 1.733145], [-0.390644, 1.977932, 2.853078], [0.399783, 4.501152, 2.852587], [1.937567, 6.303174, 4.035392], [-1.928513, 3.780105, 4.035548], [-0.398766, 0.548413, 5.108477], [0.408289, 3.071833, 5.108952], [-0.400865, 1.285574, 16.766609], [-4.251891, 3.740277, 16.764976], [-2.748427, 5.592041, 15.530627], [-1.916341, 3.071795, 15.515208], [-0.401021, -0.156203, 14.446275], [0.419693, 7.396516, 14.433103], [-2.730689, 4.153563, 13.2721], [-1.946532, 6.681644, 13.262638], [-0.391363, 8.49843, 12.149186], [0.399772, 0.925976, 12.151439], [-2.728039, 2.702068, 10.979772], [-1.945672, 5.222418, 10.984488], [-0.388124, 7.034564, 9.871402], [-4.285134, 4.510532, 9.871135], [-2.745997, 6.31087, 8.684842], [-1.927368, 3.787988, 8.684917], [-0.397476, 0.553733, 7.610446], [0.407119, 8.124042, 7.609545], [-2.745664, 4.865187, 6.360976], [-1.927766, 2.340908, 6.360751]]}, "relaxed_by_dft_angstrom": {"symbols": ["Ru", "Ru", "Ru", "Ru", "Ru", "Ru", "Ru", "Ru", "Ru", "Ru", "Ru", "Ru", "Ru", "Ru", "Ru", "Ru", "Ru", "Ru", "Ru", "Ru", "Ru", "Ru", "Ru", "Ru", "Ru", "Ru", "Ru", "Ru", "Ru", "Ru", "Ru", "Ru", "Ru", "Ru", "Ru", "Ru", "Ru", "Ru", "Ru", "Ru", "Ru", "Ru", "Ru", "Ru", "Ru", "Ru", "Ru", "Ru", "Ru", "Ru", "Ru", "Ru", "Ru", "Ru", "Ru", "Ru", "Ru", "Ru", "Ru", "Ru", "Ru", "Li", "Ru", "Ru", "Ru", "Ru", "Ru", "Ru", "Ru", "Ru", "Ru", "Ru", "Ru", "Ru", "Ru", "Ru", "Ru", "Ru", "Ru", "Ru"], "cell": [[4.682946, 5.046903, 0.0], [-4.682946, 5.046903, 0.0], [0.0, -1.429956, 23.09771]], "positions": [[1.953716, 5.603207, 18.014611], [-1.913491, 3.076985, 18.01837], [-0.399574, -0.138104, 19.094245], [0.414466, 2.358885, 19.0589], [1.950146, 4.169065, 20.267374], [-1.944752, 1.648044, 20.275335], [-0.383311, 3.452815, 21.384674], [0.399941, 0.9266, 21.391661], [-2.726745, 2.721014, 22.549882], [2.735517, 5.239242, 22.546983], [-0.386464, 8.484138, 0.573386], [0.396392, 5.961567, 0.576347], [1.95528, 2.700129, 1.732209], [-1.948787, 5.223545, 1.733457], [-0.390744, 7.025326, 2.851662], [-4.284466, 4.501486, 2.853321], [-2.746594, 6.300536, 4.033122], [2.752968, 3.778738, 4.035662], [-0.399785, 5.594309, 5.110931], [0.407191, 8.118074, 5.108919], [-0.386927, 6.315945, 16.7663], [0.410165, 3.81797, 16.766232], [1.956591, 5.595941, 15.521187], [2.734051, 3.064293, 15.531457], [-0.397074, 4.882989, 14.442831], [0.41661, 2.349245, 14.475668], [1.951661, 4.156519, 13.26229], [-1.945026, 1.634468, 13.254866], [-0.384856, 3.448016, 12.155776], [0.395786, 5.97426, 12.169221], [1.951867, 2.694149, 10.984454], [2.734929, 5.225002, 10.980858], [-0.390236, 1.988922, 9.868954], [0.398768, 4.513393, 9.868892], [1.935652, 6.30911, 8.686966], [2.755944, 3.788832, 8.687109], [-0.399955, 5.600173, 7.611471], [0.405686, 3.077133, 7.610448], [1.93764, 4.865776, 6.360231], [-1.929928, 7.389218, 6.360648], [-2.737471, 5.603368, 18.011208], [2.734334, 3.071111, 18.003525], [-0.396269, 4.89428, 19.09175], [0.410818, 7.40865, 19.099284], [-2.733357, 4.158829, 20.252153], [-1.942627, 6.695549, 20.269722], [4.295084, 3.455095, 21.38751], [0.3934, 5.979221, 21.370178], [1.951354, 2.709506, 22.5453], [-1.947482, 5.242204, 22.54214], [-0.388545, 3.437136, 0.574661], [0.39614, 0.90911, 0.568193], [1.955468, 7.743603, 1.731443], [2.736534, 5.223071, 1.732936], [-0.389883, 1.979123, 2.852224], [0.398299, 4.501427, 2.852483], [1.937235, 6.304031, 4.035739], [-1.928283, 3.78105, 4.035869], [-0.401466, 0.548486, 5.108206], [0.408888, 3.070825, 5.108452], [-0.384868, 1.289715, 16.766902], [-4.255071, 3.748882, 16.76725], [-2.735005, 5.595664, 15.524597], [-1.914819, 3.06878, 15.515861], [-0.398273, -0.147549, 14.441347], [0.412584, 7.399109, 14.434768], [-2.731357, 4.146806, 13.278152], [-1.943296, 6.683909, 13.260831], [-0.389292, 8.496837, 12.152268], [0.401339, 0.921615, 12.147979], [-2.726878, 2.707298, 10.97775], [-1.946382, 5.228486, 10.986521], [-0.388179, 7.037267, 9.870737], [-4.285597, 4.509427, 9.875672], [-2.746895, 6.312708, 8.686106], [-1.929746, 3.787986, 8.685407], [-0.397532, 0.552972, 7.608872], [0.406539, 8.1236, 7.610318], [-2.745776, 4.865262, 6.362212], [-1.929019, 2.342745, 6.360128]]}}, {"cell": "(11-22) twin boundary with one Li", "site": "in place of one Ru, 0.0 Å from site 4, with like sites only 2.63 Å apart, 12 neighbours at 2.62–2.75 Å and the next at 3.69", "energy_from_the_grain_eV": -0.204, "k_mesh": [5, 5, 2], "energy_eV": -465565.1876976009, "stress_GPa": [[2.3164, -0.0389, 0.0359], [-0.0389, 1.4487, 0.1021], [0.0359, 0.1021, 0.5099]], "total_site_moment_bohr_magnetons": 0.0, "start_made_by": "relaxation in the learned potential PET-OMat", "start_angstrom": {"symbols": ["Ru", "Ru", "Ru", "Ru", "Ru", "Ru", "Ru", "Ru", "Ru", "Ru", "Ru", "Ru", "Ru", "Ru", "Ru", "Ru", "Ru", "Ru", "Ru", "Ru", "Ru", "Ru", "Ru", "Ru", "Ru", "Ru", "Ru", "Ru", "Ru", "Ru", "Ru", "Ru", "Ru", "Ru", "Ru", "Ru", "Ru", "Ru", "Ru", "Ru", "Ru", "Ru", "Ru", "Ru", "Ru", "Ru", "Ru", "Ru", "Ru", "Ru", "Ru", "Ru", "Ru", "Ru", "Ru", "Ru", "Ru", "Ru", "Ru", "Ru", "Ru", "Ru", "Ru", "Ru", "Ru", "Ru", "Ru", "Ru", "Ru", "Ru", "Ru", "Ru", "Ru", "Li", "Ru", "Ru", "Ru", "Ru", "Ru", "Ru"], "cell": [[4.682946, 5.046903, 0.0], [-4.682946, 5.046903, 0.0], [0.0, -1.429956, 23.09771]], "positions": [[1.941241, 5.600243, 18.014795], [-1.931312, 3.076461, 18.013215], [-0.404315, -0.154313, 19.089285], [0.412435, 2.368187, 19.087711], [1.950671, 4.170384, 20.271506], [-1.941663, 1.646849, 20.271022], [-0.385404, 3.449429, 21.391407], [0.394437, 0.926006, 21.391574], [-2.727683, 2.711561, 22.552691], [2.737553, 5.234755, 22.552651], [-0.385875, 8.479362, 0.579526], [0.396399, 5.955556, 0.578192], [1.95797, 2.693746, 1.739502], [-1.946916, 5.217174, 1.739196], [-0.388604, 7.018853, 2.861161], [-4.283292, 4.496141, 2.867553], [-2.742766, 6.300179, 4.0389], [2.755765, 3.775891, 4.042391], [-0.39587, 5.588141, 5.112686], [0.412934, 8.110176, 5.128587], [-0.40544, 6.328785, 16.763392], [0.412776, 3.80547, 16.763114], [1.940076, 5.598032, 15.508503], [2.745936, 3.071051, 15.515697], [-0.404032, 4.88127, 14.436209], [0.410604, 2.353491, 14.427754], [1.950865, 4.159836, 13.256933], [-1.946057, 1.638217, 13.253073], [-0.387394, 3.448572, 12.143244], [0.398312, 5.971858, 12.130472], [1.959124, 2.701475, 10.964832], [2.728676, 5.224994, 10.976577], [-0.381053, 2.004483, 9.852118], [0.398831, 4.513789, 9.864602], [1.940645, 6.318544, 8.689408], [2.747002, 3.795559, 8.683304], [-0.390286, 5.615632, 7.607736], [0.412521, 3.083331, 7.623822], [1.930651, 4.865897, 6.351754], [-1.931802, 7.386244, 6.355662], [-2.74216, 5.599871, 18.015238], [2.749676, 3.077018, 18.014957], [-0.40386, 4.892649, 19.089114], [0.412765, 7.415341, 19.088274], [-2.731869, 4.169731, 20.270885], [-1.941607, 6.693641, 20.271342], [4.297585, 3.449516, 21.391497], [0.394284, 5.973289, 21.391518], [1.954985, 2.711534, 22.55241], [-1.944942, 5.235095, 22.552508], [-0.386151, 3.431527, 0.578705], [0.397218, 0.908337, 0.577525], [1.956106, 7.741346, 1.739653], [2.736516, 5.217943, 1.738161], [-0.390077, 1.971708, 2.857955], [0.401339, 4.494686, 2.858231], [1.939998, 6.298755, 4.040082], [-1.927523, 3.77493, 4.039787], [-0.397553, 0.540273, 5.122445], [0.407556, 3.064903, 5.114203], [-0.405504, 1.28259, 16.759956], [-4.26902, 3.805512, 16.760101], [-2.738745, 5.591912, 15.513194], [-1.93683, 3.072608, 15.510354], [-0.408975, -0.165111, 14.441916], [0.413384, 7.407167, 14.440422], [-2.735588, 4.16743, 13.239792], [-1.943202, 6.683288, 13.256114], [-0.38291, 8.476188, 12.147626], [0.399911, 0.935766, 12.155018], [-2.742598, 2.694231, 10.974774], [-1.936738, 5.229493, 10.980638], [-0.383476, 7.029617, 9.876916], [-4.274931, 4.524529, 9.892479], [-2.751038, 6.324116, 8.671568], [-1.90725, 3.789741, 8.666726], [-0.378415, 0.531629, 7.629751], [0.417004, 8.161457, 7.622634], [-2.738701, 4.858103, 6.366653], [-1.917431, 2.33049, 6.360677]]}, "relaxed_by_dft_angstrom": {"symbols": ["Ru", "Ru", "Ru", "Ru", "Ru", "Ru", "Ru", "Ru", "Ru", "Ru", "Ru", "Ru", "Ru", "Ru", "Ru", "Ru", "Ru", "Ru", "Ru", "Ru", "Ru", "Ru", "Ru", "Ru", "Ru", "Ru", "Ru", "Ru", "Ru", "Ru", "Ru", "Ru", "Ru", "Ru", "Ru", "Ru", "Ru", "Ru", "Ru", "Ru", "Ru", "Ru", "Ru", "Ru", "Ru", "Ru", "Ru", "Ru", "Ru", "Ru", "Ru", "Ru", "Ru", "Ru", "Ru", "Ru", "Ru", "Ru", "Ru", "Ru", "Ru", "Ru", "Ru", "Ru", "Ru", "Ru", "Ru", "Ru", "Ru", "Ru", "Ru", "Ru", "Ru", "Li", "Ru", "Ru", "Ru", "Ru", "Ru", "Ru"], "cell": [[4.682946, 5.046903, 0.0], [-4.682946, 5.046903, 0.0], [0.0, -1.429956, 23.09771]], "positions": [[1.941643, 5.602268, 18.013635], [-1.929877, 3.077052, 18.012506], [-0.404148, -0.154564, 19.088055], [0.41177, 2.368163, 19.088856], [1.951878, 4.17099, 20.271559], [-1.942586, 1.647997, 20.273062], [-0.385032, 3.449479, 21.390114], [0.394189, 0.926604, 21.391792], [-2.727512, 2.713815, 22.5536], [2.736817, 5.235188, 22.55225], [-0.386059, 8.480831, 0.579561], [0.395815, 5.956183, 0.576298], [1.958357, 2.696154, 1.739448], [-1.948419, 5.217655, 1.737937], [-0.386875, 7.021154, 2.856566], [-4.287696, 4.500575, 2.870153], [-2.742707, 6.302169, 4.034187], [2.754489, 3.775998, 4.04123], [-0.395967, 5.591797, 5.111243], [0.41128, 8.111107, 5.13281], [-0.40487, 6.325806, 16.765684], [0.411861, 3.802726, 16.769459], [1.938149, 5.597743, 15.506315], [2.746461, 3.066793, 15.515199], [-0.405701, 4.877798, 14.438547], [0.412106, 2.357195, 14.417433], [1.951619, 4.161516, 13.256946], [-1.944262, 1.633017, 13.258474], [-0.388721, 3.439882, 12.143611], [0.394659, 5.971644, 12.118922], [1.962596, 2.704607, 10.962327], [2.731484, 5.223306, 10.977798], [-0.381388, 2.004258, 9.842835], [0.399677, 4.512218, 9.86525], [1.939434, 6.312427, 8.689728], [2.753957, 3.794113, 8.685897], [-0.39074, 5.616154, 7.598557], [0.419542, 3.082354, 7.619298], [1.932267, 4.870459, 6.344487], [-1.931628, 7.392238, 6.347731], [-2.74159, 5.601019, 18.014671], [2.747792, 3.078709, 18.012705], [-0.402503, 4.893201, 19.089698], [0.412423, 7.416163, 19.091947], [-2.7309, 4.169009, 20.270474], [-1.942704, 6.69346, 20.271803], [4.298008, 3.449729, 21.391404], [0.394745, 5.974776, 21.391459], [1.954419, 2.712633, 22.552578], [-1.944632, 5.236216, 22.551691], [-0.385613, 3.432189, 0.578833], [0.396717, 0.90934, 0.578486], [1.954103, 7.74269, 1.739601], [2.736618, 5.221832, 1.737189], [-0.390099, 1.974494, 2.854524], [0.400287, 4.498256, 2.858796], [1.940821, 6.299457, 4.039334], [-1.928016, 3.777906, 4.036559], [-0.396516, 0.543547, 5.131043], [0.40141, 3.069901, 5.111207], [-0.404769, 1.279079, 16.766945], [-4.27149, 3.80715, 16.760749], [-2.736984, 5.584026, 15.515502], [-1.939023, 3.068312, 15.511399], [-0.410566, -0.170766, 14.441994], [0.416538, 7.405651, 14.443095], [-2.735797, 4.171786, 13.234023], [-1.944241, 6.676667, 13.26093], [-0.386767, 8.465493, 12.148357], [0.399154, 0.933436, 12.150606], [-2.743047, 2.687437, 10.987629], [-1.939382, 5.223382, 10.982048], [-0.38452, 7.022637, 9.883128], [-4.265456, 4.518161, 9.89944], [-2.7479, 6.337265, 8.667055], [-1.910514, 3.79151, 8.670083], [-0.377854, 0.529994, 7.640441], [0.411897, 8.165626, 7.623912], [-2.741357, 4.85989, 6.370345], [-1.911668, 2.336031, 6.362516]]}}, {"cell": "clean Σ7(0001) twist boundary", "k_mesh": [5, 5, 1], "energy_eV": -494812.4085025816, "stress_GPa": [[0.6578, 0.0154, 0.0758], [0.0154, 0.58, 0.4806], [0.0758, 0.4806, -0.583]], "total_site_moment_bohr_magnetons": 0.0, "start_made_by": "relaxation in the learned potential PET-OMat", "start_angstrom": {"symbols": ["Ru", "Ru", "Ru", "Ru", "Ru", "Ru", "Ru", "Ru", "Ru", "Ru", "Ru", "Ru", "Ru", "Ru", "Ru", "Ru", "Ru", "Ru", "Ru", "Ru", "Ru", "Ru", "Ru", "Ru", "Ru", "Ru", "Ru", "Ru", "Ru", "Ru", "Ru", "Ru", "Ru", "Ru", "Ru", "Ru", "Ru", "Ru", "Ru", "Ru", "Ru", "Ru", "Ru", "Ru", "Ru", "Ru", "Ru", "Ru", "Ru", "Ru", "Ru", "Ru", "Ru", "Ru", "Ru", "Ru", "Ru", "Ru", "Ru", "Ru", "Ru", "Ru", "Ru", "Ru", "Ru", "Ru", "Ru", "Ru", "Ru", "Ru", "Ru", "Ru", "Ru", "Ru", "Ru", "Ru", "Ru", "Ru", "Ru", "Ru", "Ru", "Ru", "Ru", "Ru"], "cell": [[6.75925, 2.341473, 0.0], [1.35185, 7.024419, 0.0], [0.225308, 2.809767, 25.827049]], "positions": [[0.902868, 3.211576, 22.634739], [6.273424, 4.771866, 20.570507], [2.272997, 5.568204, 22.641307], [0.995891, 4.755861, 20.528429], [3.634771, 7.895809, 22.659712], [2.262351, 7.191777, 20.583], [4.953037, 10.230827, 22.644286], [3.587868, 9.466134, 20.482817], [4.951775, 5.563034, 22.679891], [3.578474, 4.743721, 20.551294], [6.321469, 7.865378, 22.657082], [4.992962, 7.099325, 20.512741], [7.659033, 10.244788, 22.645814], [6.302421, 9.418321, 20.603267], [0.686711, 0.401295, 1.081702], [7.665914, 11.79725, 24.779835], [2.037118, 2.747386, 1.080806], [0.915997, 4.772589, 24.774962], [3.38613, 5.085299, 1.077103], [2.259016, 7.119687, 24.779676], [4.741876, 7.427949, 1.081066], [3.609691, 9.457248, 24.762253], [4.742724, 2.742212, 1.099537], [3.611227, 4.769961, 24.778631], [6.094287, 5.078427, 1.082655], [4.96678, 7.113478, 24.78574], [7.437415, 7.425723, 1.085965], [6.316775, 9.451075, 24.780367], [2.073836, 7.429092, 5.292091], [7.447708, 8.988986, 3.225661], [2.058842, 2.777042, 5.256673], [0.695641, 1.953935, 3.215358], [3.355308, 5.101786, 5.345286], [2.030174, 4.332796, 3.208727], [4.771797, 7.448068, 5.310386], [3.399852, 6.637977, 3.18046], [4.764372, 2.740607, 5.386003], [3.401707, 1.964692, 3.215275], [6.095573, 5.000514, 5.281654], [4.718445, 4.304192, 3.206577], [7.356886, 7.44464, 5.325313], [6.078654, 6.628881, 3.219114], [1.527866, 5.028132, 16.110754], [6.664718, 7.181141, 18.223745], [4.035603, 4.066397, 16.116173], [2.498455, 3.848061, 18.25843], [7.931295, 10.066205, 16.132493], [6.378504, 9.893301, 18.171444], [3.668701, 6.715937, 16.137154], [2.118374, 6.446765, 18.192878], [6.184978, 5.710265, 16.138042], [4.672639, 5.524188, 18.300774], [3.288831, 9.412189, 16.096887], [0.430285, 2.116533, 18.216664], [5.777623, 8.407314, 16.131516], [4.251338, 8.155354, 18.227038], [1.547048, 5.052375, 11.862162], [6.749485, 7.171768, 13.999498], [4.0543, 4.053639, 11.860983], [2.508498, 3.827598, 13.985798], [7.913766, 10.072383, 11.869683], [6.371462, 9.851587, 13.999765], [3.662779, 6.722991, 11.852136], [2.12053, 6.497933, 13.99763], [6.176185, 5.726581, 11.863688], [4.634583, 5.501326, 14.008517], [1.924368, 2.37216, 11.861516], [0.383234, 2.151433, 13.992624], [5.788143, 8.395804, 11.874574], [4.242523, 8.169536, 14.001038], [1.635983, 5.043784, 7.643166], [6.769664, 7.19568, 9.746989], [4.04586, 4.058929, 7.639888], [2.518893, 3.815795, 9.731402], [7.87046, 10.105978, 7.635613], [5.010824, 2.811502, 9.765272], [3.630803, 6.701983, 7.554616], [2.112703, 6.516207, 9.725546], [6.170389, 5.782035, 7.66414], [4.627182, 5.50647, 9.725727], [1.912656, 2.330351, 7.690208], [0.361871, 2.15711, 9.729363], [5.796156, 8.373907, 7.608014], [4.259148, 8.157594, 9.742872]]}, "relaxed_by_dft_angstrom": {"symbols": ["Ru", "Ru", "Ru", "Ru", "Ru", "Ru", "Ru", "Ru", "Ru", "Ru", "Ru", "Ru", "Ru", "Ru", "Ru", "Ru", "Ru", "Ru", "Ru", "Ru", "Ru", "Ru", "Ru", "Ru", "Ru", "Ru", "Ru", "Ru", "Ru", "Ru", "Ru", "Ru", "Ru", "Ru", "Ru", "Ru", "Ru", "Ru", "Ru", "Ru", "Ru", "Ru", "Ru", "Ru", "Ru", "Ru", "Ru", "Ru", "Ru", "Ru", "Ru", "Ru", "Ru", "Ru", "Ru", "Ru", "Ru", "Ru", "Ru", "Ru", "Ru", "Ru", "Ru", "Ru", "Ru", "Ru", "Ru", "Ru", "Ru", "Ru", "Ru", "Ru", "Ru", "Ru", "Ru", "Ru", "Ru", "Ru", "Ru", "Ru", "Ru", "Ru", "Ru", "Ru"], "cell": [[6.75925, 2.341473, 0.0], [1.35185, 7.024419, 0.0], [0.225308, 2.809767, 25.827049]], "positions": [[0.908792, 3.205476, 22.630252], [6.289533, 4.764894, 20.567296], [2.272858, 5.557547, 22.635755], [0.986373, 4.737231, 20.539075], [3.629604, 7.889319, 22.662644], [2.272736, 7.161603, 20.574546], [4.957556, 10.221301, 22.638516], [3.597254, 9.46409, 20.501941], [4.958827, 5.553173, 22.67764], [3.583399, 4.739599, 20.54551], [6.322589, 7.866634, 22.65319], [4.987436, 7.086538, 20.51908], [7.662405, 10.235023, 22.640287], [6.300674, 9.409823, 20.586335], [0.688528, 0.401273, 1.095444], [7.66629, 11.79822, 24.766783], [2.039298, 2.750667, 1.087625], [0.918363, 4.769259, 24.771678], [3.388663, 5.08893, 1.098839], [2.262864, 7.117142, 24.771539], [4.740085, 7.43395, 1.097937], [3.609862, 9.453592, 24.751876], [4.745325, 2.746498, 1.110454], [3.615456, 4.765013, 24.762643], [6.093595, 5.081548, 1.091955], [4.967098, 7.110065, 24.763826], [7.437149, 7.429977, 1.088748], [6.317033, 9.448626, 24.774463], [2.062757, 7.436791, 5.297872], [7.445714, 8.995305, 3.231039], [2.064392, 2.788939, 5.275507], [0.695929, 1.963811, 3.220875], [3.366294, 5.114991, 5.339251], [2.032436, 4.332841, 3.21257], [4.76922, 7.453279, 5.315918], [3.395908, 6.647746, 3.182224], [4.759841, 2.743291, 5.36512], [3.399234, 1.97564, 3.221279], [6.088373, 5.031912, 5.288662], [4.727035, 4.310366, 3.203161], [7.369325, 7.462649, 5.316503], [6.082201, 6.64078, 3.224191], [1.530126, 5.043136, 16.115482], [6.673588, 7.184978, 18.225622], [4.039669, 4.070057, 16.118487], [2.489797, 3.851593, 18.252466], [7.925754, 10.073951, 16.134712], [6.375124, 9.906801, 18.189666], [3.66809, 6.725406, 16.140739], [2.125283, 6.468551, 18.201953], [6.18271, 5.722132, 16.143165], [4.661313, 5.544233, 18.273199], [3.285354, 9.416169, 16.100107], [0.416734, 2.141605, 18.21412], [5.780229, 8.416187, 16.133762], [4.257736, 8.169572, 18.232619], [1.549224, 5.049625, 11.85374], [6.744457, 7.173854, 14.006943], [4.054473, 4.050647, 11.844917], [2.507241, 3.82872, 14.003605], [7.910844, 10.067573, 11.860994], [6.368734, 9.854477, 14.011397], [3.661501, 6.720672, 11.840802], [2.120823, 6.497823, 14.005657], [6.172593, 5.725614, 11.855891], [4.633011, 5.502563, 14.019895], [1.923936, 2.368489, 11.849815], [0.383732, 2.155296, 13.99988], [5.786143, 8.393932, 11.855855], [4.23963, 8.171379, 14.016644], [1.622238, 5.03875, 7.640122], [6.764555, 7.179211, 9.741753], [4.036976, 4.044691, 7.632622], [2.513121, 3.805672, 9.728886], [7.878681, 10.081303, 7.640669], [5.010843, 2.807336, 9.762901], [3.637635, 6.68282, 7.584277], [2.112224, 6.502581, 9.719521], [6.159208, 5.759993, 7.656279], [4.624528, 5.495915, 9.721134], [1.912095, 2.314523, 7.671173], [0.364678, 2.149043, 9.725783], [5.803502, 8.370088, 7.613211], [4.252063, 8.153317, 9.739669]]}}, {"cell": "Σ7(0001) twist boundary with one Li", "site": "in place of one Ru, with the grains slid, 10 neighbours at 2.44–2.81 Å and the next at 3.17", "energy_from_the_grain_eV": -0.836, "k_mesh": [5, 5, 1], "energy_eV": -489126.60840637604, "stress_GPa": [[0.8544, -0.0149, 0.1663], [-0.0149, 0.7837, 0.343], [0.1663, 0.343, -0.0105]], "total_site_moment_bohr_magnetons": 0.0, "start_made_by": "relaxation in the learned potential PET-OMat", "start_angstrom": {"symbols": ["Ru", "Ru", "Ru", "Ru", "Ru", "Ru", "Ru", "Ru", "Ru", "Ru", "Ru", "Ru", "Ru", "Ru", "Ru", "Ru", "Ru", "Ru", "Ru", "Ru", "Ru", "Ru", "Ru", "Ru", "Ru", "Ru", "Ru", "Ru", "Ru", "Ru", "Ru", "Ru", "Ru", "Ru", "Ru", "Ru", "Ru", "Ru", "Ru", "Ru", "Ru", "Ru", "Ru", "Ru", "Ru", "Ru", "Ru", "Ru", "Ru", "Ru", "Ru", "Li", "Ru", "Ru", "Ru", "Ru", "Ru", "Ru", "Ru", "Ru", "Ru", "Ru", "Ru", "Ru", "Ru", "Ru", "Ru", "Ru", "Ru", "Ru", "Ru", "Ru", "Ru", "Ru", "Ru", "Ru", "Ru", "Ru", "Ru", "Ru", "Ru", "Ru", "Ru", "Ru"], "cell": [[6.75925, 2.341473, 0.0], [1.35185, 7.024419, 0.0], [0.225308, 2.809767, 25.827049]], "positions": [[1.241571, 3.445981, 22.637526], [6.617592, 5.114257, 20.533447], [2.571602, 5.80053, 22.643697], [1.213957, 4.970433, 20.481974], [3.922264, 8.12553, 22.685107], [2.581502, 7.331561, 20.50063], [5.298147, 10.462203, 22.634227], [3.984976, 9.67538, 20.584221], [5.275745, 5.799655, 22.640649], [3.865246, 4.970942, 20.591395], [6.641339, 8.135783, 22.638432], [5.279556, 7.329601, 20.548679], [8.017626, 10.491214, 22.64349], [6.689896, 9.699883, 20.568319], [1.008462, 0.649614, 1.086464], [7.984939, 12.050425, 24.760911], [2.362667, 2.997721, 1.098966], [1.234576, 5.015061, 24.756178], [3.717114, 5.330084, 1.116245], [2.58435, 7.356393, 24.775705], [5.060673, 7.674706, 1.097852], [3.937923, 9.69731, 24.767614], [5.059862, 2.994014, 1.102269], [3.935887, 5.011887, 24.765246], [6.41907, 5.334804, 1.091045], [5.288953, 7.35712, 24.757166], [7.763332, 7.68005, 1.085713], [6.643711, 9.70181, 24.77067], [2.34956, 7.684739, 5.367071], [7.768737, 9.264577, 3.199875], [2.40566, 3.053222, 5.35918], [1.027986, 2.204088, 3.197885], [3.745079, 5.292081, 5.333976], [2.361443, 4.563539, 3.232712], [5.034052, 7.628913, 5.286629], [3.685505, 6.895224, 3.194], [5.001428, 2.997312, 5.328616], [3.699785, 2.212489, 3.236593], [6.461046, 5.356765, 5.281558], [5.081638, 4.550804, 3.226092], [7.751836, 7.736022, 5.265534], [6.416993, 6.903368, 3.227347], [1.23521, 4.828621, 16.104135], [6.493194, 6.954244, 18.264604], [3.731957, 3.81911, 16.126741], [2.175287, 3.593304, 18.222589], [7.569303, 9.829411, 16.148251], [5.995908, 9.585249, 18.214825], [3.341032, 6.48578, 16.127815], [1.772022, 6.294658, 18.25394], [5.86858, 5.490179, 16.13404], [4.399898, 5.342101, 18.205807], [2.960289, 9.163041, 16.140275], [0.141518, 1.839337, 18.246419], [5.464928, 8.118861, 16.138497], [3.921306, 8.02656, 18.327423], [1.224695, 4.800442, 11.869772], [6.432169, 6.923822, 14.008302], [3.732449, 3.800609, 11.872661], [2.186985, 3.577019, 14.021229], [7.594327, 9.817444, 11.866155], [6.042529, 9.597858, 14.021439], [3.344621, 6.481635, 11.856453], [1.801094, 6.261898, 14.015477], [5.847863, 5.475258, 11.869108], [4.314525, 5.25563, 14.033018], [1.600675, 2.120811, 11.853978], [0.061871, 1.906024, 14.015504], [5.468239, 8.147271, 11.861794], [3.919609, 7.929691, 14.031719], [1.21877, 4.751238, 7.684636], [6.429452, 6.91003, 9.733847], [3.718306, 3.78484, 7.591878], [2.19819, 3.55105, 9.764313], [7.657169, 9.784557, 7.627641], [4.700617, 2.594756, 9.76762], [3.338753, 6.515346, 7.639748], [1.806684, 6.234688, 9.726358], [5.792947, 5.475879, 7.675317], [4.283971, 5.233135, 9.761349], [1.559171, 2.068372, 7.596767], [0.050927, 1.898249, 9.72707], [5.51892, 8.182295, 7.685773], [3.921952, 7.933863, 9.727096]]}, "relaxed_by_dft_angstrom": {"symbols": ["Ru", "Ru", "Ru", "Ru", "Ru", "Ru", "Ru", "Ru", "Ru", "Ru", "Ru", "Ru", "Ru", "Ru", "Ru", "Ru", "Ru", "Ru", "Ru", "Ru", "Ru", "Ru", "Ru", "Ru", "Ru", "Ru", "Ru", "Ru", "Ru", "Ru", "Ru", "Ru", "Ru", "Ru", "Ru", "Ru", "Ru", "Ru", "Ru", "Ru", "Ru", "Ru", "Ru", "Ru", "Ru", "Ru", "Ru", "Ru", "Ru", "Ru", "Ru", "Li", "Ru", "Ru", "Ru", "Ru", "Ru", "Ru", "Ru", "Ru", "Ru", "Ru", "Ru", "Ru", "Ru", "Ru", "Ru", "Ru", "Ru", "Ru", "Ru", "Ru", "Ru", "Ru", "Ru", "Ru", "Ru", "Ru", "Ru", "Ru", "Ru", "Ru", "Ru", "Ru"], "cell": [[6.75925, 2.341473, 0.0], [1.35185, 7.024419, 0.0], [0.225308, 2.809767, 25.827049]], "positions": [[1.23601, 3.439919, 22.64596], [6.613557, 5.086784, 20.539413], [2.579224, 5.791804, 22.64072], [1.216287, 4.974719, 20.482271], [3.935196, 8.120676, 22.680908], [2.580904, 7.33606, 20.512973], [5.29918, 10.459482, 22.630934], [3.965855, 9.66942, 20.553881], [5.274716, 5.791995, 22.634883], [3.87703, 4.955102, 20.591328], [6.646302, 8.120268, 22.641449], [5.297177, 7.326009, 20.543752], [8.012369, 10.476578, 22.642652], [6.691795, 9.668791, 20.572896], [1.012028, 0.64595, 1.09433], [7.98933, 12.038822, 24.764587], [2.365379, 2.990249, 1.103625], [1.237894, 5.006625, 24.749884], [3.721798, 5.321049, 1.10846], [2.588056, 7.345498, 24.767278], [5.064772, 7.663793, 1.082773], [3.941455, 9.690657, 24.761235], [5.063353, 2.983327, 1.095815], [3.937299, 5.008109, 24.776612], [6.427101, 5.323791, 1.091389], [5.291486, 7.349547, 24.76653], [7.771749, 7.671707, 1.087809], [6.648031, 9.693137, 24.777356], [2.365894, 7.673539, 5.354016], [7.775718, 9.247849, 3.200043], [2.411016, 3.030858, 5.33642], [1.028308, 2.195839, 3.194859], [3.737796, 5.278649, 5.351901], [2.37011, 4.560821, 3.231958], [5.046308, 7.638881, 5.28612], [3.702676, 6.886128, 3.191189], [5.015968, 3.001904, 5.337445], [3.708971, 2.200968, 3.235765], [6.464892, 5.32102, 5.285796], [5.07729, 4.541495, 3.231908], [7.758761, 7.707637, 5.284979], [6.421994, 6.887404, 3.226213], [1.232883, 4.829558, 16.111928], [6.477427, 6.964159, 18.257556], [3.729137, 3.83062, 16.113649], [2.181717, 3.596515, 18.224875], [7.574244, 9.836292, 16.147941], [6.002063, 9.58973, 18.204316], [3.341852, 6.490072, 16.123364], [1.739909, 6.292489, 18.252325], [5.859906, 5.490935, 16.135333], [4.383312, 5.343472, 18.239239], [2.96386, 9.170186, 16.140312], [0.150287, 1.847225, 18.236215], [5.45904, 8.129858, 16.146567], [3.915332, 8.045727, 18.319455], [1.219804, 4.809645, 11.874294], [6.436596, 6.933234, 14.013176], [3.727359, 3.81047, 11.87477], [2.176915, 3.587735, 14.016706], [7.592828, 9.824861, 11.874125], [6.039797, 9.600682, 14.020129], [3.341253, 6.491932, 11.854101], [1.800042, 6.272229, 14.019689], [5.845796, 5.482482, 11.87056], [4.314752, 5.266123, 14.037647], [1.59629, 2.132269, 11.852265], [0.061482, 1.910521, 14.012984], [5.464827, 8.158005, 11.878809], [3.919854, 7.939419, 14.0263], [1.223286, 4.770087, 7.675334], [6.427841, 6.929981, 9.734755], [3.719216, 3.798769, 7.603612], [2.195147, 3.570924, 9.758476], [7.640969, 9.820485, 7.633165], [4.6928, 2.596829, 9.763124], [3.310338, 6.533981, 7.610099], [1.801837, 6.251549, 9.725932], [5.801446, 5.492406, 7.668312], [4.287244, 5.249889, 9.775403], [1.561072, 2.085486, 7.624395], [0.041125, 1.91161, 9.7232], [5.488308, 8.181387, 7.672688], [3.920975, 7.938572, 9.724848]]}}, {"cell": "Σ7(0001) twist boundary with one Li", "site": "in place of one Ru, 0.2 Å from site 8, 12 neighbours at 2.45–3.15 Å and the next at 3.52", "energy_from_the_grain_eV": -0.75, "k_mesh": [5, 5, 1], "energy_eV": -489126.52150201384, "stress_GPa": [[0.8963, -0.0316, 0.119], [-0.0316, 0.685, 0.3092], [0.119, 0.3092, 0.086]], "total_site_moment_bohr_magnetons": 0.0, "start_made_by": "relaxation in the learned potential PET-OMat", "start_angstrom": {"symbols": ["Ru", "Ru", "Ru", "Ru", "Ru", "Ru", "Ru", "Ru", "Ru", "Ru", "Ru", "Ru", "Ru", "Ru", "Ru", "Ru", "Ru", "Ru", "Ru", "Ru", "Ru", "Ru", "Ru", "Ru", "Ru", "Ru", "Ru", "Ru", "Ru", "Ru", "Ru", "Ru", "Ru", "Ru", "Ru", "Ru", "Ru", "Ru", "Li", "Ru", "Ru", "Ru", "Ru", "Ru", "Ru", "Ru", "Ru", "Ru", "Ru", "Ru", "Ru", "Ru", "Ru", "Ru", "Ru", "Ru", "Ru", "Ru", "Ru", "Ru", "Ru", "Ru", "Ru", "Ru", "Ru", "Ru", "Ru", "Ru", "Ru", "Ru", "Ru", "Ru", "Ru", "Ru", "Ru", "Ru", "Ru", "Ru", "Ru", "Ru", "Ru", "Ru", "Ru", "Ru"], "cell": [[6.75925, 2.341473, 0.0], [1.35185, 7.024419, 0.0], [0.225308, 2.809767, 25.827049]], "positions": [[0.835015, 3.28642, 22.642519], [6.236441, 4.846349, 20.566141], [2.194608, 5.645106, 22.65606], [0.887249, 4.829514, 20.576818], [3.541966, 7.968608, 22.658528], [2.17079, 7.25941, 20.566391], [4.868448, 10.316418, 22.655184], [3.516255, 9.510537, 20.49394], [4.876147, 5.62649, 22.685655], [3.500722, 4.841621, 20.536833], [6.241995, 7.955193, 22.649532], [4.917012, 7.151327, 20.545459], [7.577357, 10.322491, 22.651557], [6.197432, 9.505095, 20.598117], [0.610616, 0.486498, 1.107766], [7.587526, 11.887326, 24.779726], [1.952263, 2.833258, 1.095892], [0.833234, 4.855284, 24.78386], [3.305306, 5.172616, 1.108599], [2.177526, 7.202782, 24.784473], [4.657883, 7.520088, 1.11135], [3.530675, 9.534616, 24.766983], [4.66516, 2.832739, 1.113894], [3.533261, 4.851394, 24.776704], [6.012775, 5.169111, 1.110399], [4.88704, 7.195955, 24.770185], [7.354318, 7.52404, 1.100269], [6.232294, 9.533135, 24.784595], [2.004414, 7.480933, 5.32337], [7.370989, 9.100353, 3.254168], [1.989027, 2.871432, 5.296145], [0.599061, 2.051182, 3.231025], [3.241741, 5.189924, 5.358449], [1.938866, 4.406233, 3.203483], [4.681082, 7.578844, 5.349574], [3.330828, 6.716723, 3.200607], [4.624181, 2.758282, 5.338822], [3.307169, 2.068596, 3.226399], [5.925643, 5.100869, 5.344007], [4.654426, 4.404811, 3.189727], [7.326372, 7.554405, 5.331741], [6.006793, 6.730036, 3.222959], [1.617827, 4.967517, 16.132565], [6.761333, 7.093083, 18.212862], [4.139465, 3.98766, 16.129843], [2.596575, 3.782578, 18.231677], [8.025249, 9.992128, 16.134561], [6.477078, 9.8122, 18.190099], [3.75656, 6.651599, 16.144187], [2.239734, 6.367608, 18.238073], [6.269241, 5.633207, 16.135414], [4.726385, 5.46296, 18.283262], [3.3619, 9.335431, 16.101185], [0.493825, 2.062078, 18.249154], [5.869845, 8.333018, 16.133447], [4.340099, 8.126301, 18.220674], [1.637509, 4.966161, 11.846366], [6.835516, 7.091169, 14.006416], [4.141575, 3.970817, 11.84455], [2.596995, 3.748241, 14.01063], [7.998776, 9.983074, 11.857057], [6.459196, 9.770651, 14.01215], [3.748728, 6.636734, 11.842903], [2.210063, 6.413193, 14.008492], [6.261757, 5.63925, 11.857828], [4.719051, 5.420897, 14.022685], [2.013188, 2.286111, 11.850593], [0.471926, 2.072108, 13.998233], [5.877356, 8.311855, 11.855265], [4.328453, 8.092098, 14.015923], [1.682307, 4.949287, 7.628954], [6.843993, 7.087966, 9.74422], [4.120185, 4.000031, 7.600997], [2.602233, 3.720165, 9.723862], [7.947089, 10.000117, 7.647083], [5.088493, 2.728703, 9.760282], [3.745558, 6.583958, 7.608956], [2.200331, 6.414841, 9.711033], [6.293322, 5.685267, 7.673482], [4.715922, 5.414115, 9.71782], [1.999237, 2.221487, 7.659699], [0.462127, 2.060897, 9.722928], [5.910218, 8.305774, 7.600319], [4.343068, 8.072918, 9.748305]]}, "relaxed_by_dft_angstrom": {"symbols": ["Ru", "Ru", "Ru", "Ru", "Ru", "Ru", "Ru", "Ru", "Ru", "Ru", "Ru", "Ru", "Ru", "Ru", "Ru", "Ru", "Ru", "Ru", "Ru", "Ru", "Ru", "Ru", "Ru", "Ru", "Ru", "Ru", "Ru", "Ru", "Ru", "Ru", "Ru", "Ru", "Ru", "Ru", "Ru", "Ru", "Ru", "Ru", "Li", "Ru", "Ru", "Ru", "Ru", "Ru", "Ru", "Ru", "Ru", "Ru", "Ru", "Ru", "Ru", "Ru", "Ru", "Ru", "Ru", "Ru", "Ru", "Ru", "Ru", "Ru", "Ru", "Ru", "Ru", "Ru", "Ru", "Ru", "Ru", "Ru", "Ru", "Ru", "Ru", "Ru", "Ru", "Ru", "Ru", "Ru", "Ru", "Ru", "Ru", "Ru", "Ru", "Ru", "Ru", "Ru"], "cell": [[6.75925, 2.341473, 0.0], [1.35185, 7.024419, 0.0], [0.225308, 2.809767, 25.827049]], "positions": [[0.835518, 3.27136, 22.63966], [6.230287, 4.830423, 20.56805], [2.194768, 5.629596, 22.647111], [0.906254, 4.805849, 20.557529], [3.547894, 7.954872, 22.655966], [2.180701, 7.245061, 20.574037], [4.877563, 10.298135, 22.651708], [3.509311, 9.505026, 20.5045], [4.882213, 5.61857, 22.686798], [3.511138, 4.827247, 20.553026], [6.245099, 7.938381, 22.662315], [4.918116, 7.144465, 20.534291], [7.577993, 10.307292, 22.647724], [6.202947, 9.482363, 20.590752], [0.6173, 0.468602, 1.107408], [7.5918, 11.869392, 24.788003], [1.957849, 2.816216, 1.089838], [0.839151, 4.839632, 24.78247], [3.303051, 5.152812, 1.106471], [2.180545, 7.18958, 24.787396], [4.660531, 7.502358, 1.108964], [3.533371, 9.519083, 24.772865], [4.664906, 2.811435, 1.114682], [3.53558, 4.835444, 24.774031], [6.019281, 5.1505, 1.114237], [4.888676, 7.180953, 24.774046], [7.360347, 7.50379, 1.102052], [6.237224, 9.516939, 24.781547], [2.003128, 7.4499, 5.315494], [7.371379, 9.076483, 3.248641], [1.997632, 2.838291, 5.284356], [0.604438, 2.029648, 3.22457], [3.233394, 5.165408, 5.35651], [1.941468, 4.384534, 3.213674], [4.684637, 7.557386, 5.349317], [3.336194, 6.69681, 3.202758], [4.6342, 2.738975, 5.360429], [3.315514, 2.041506, 3.224849], [5.946535, 5.061787, 5.338817], [4.656638, 4.388431, 3.191791], [7.33303, 7.535333, 5.330154], [6.010525, 6.701647, 3.215048], [1.613481, 4.977022, 16.128362], [6.756738, 7.111229, 18.217321], [4.131826, 4.001389, 16.132104], [2.583085, 3.79725, 18.248764], [8.017671, 10.005881, 16.135505], [6.475791, 9.836629, 18.198939], [3.75531, 6.662359, 16.14422], [2.232421, 6.387376, 18.218104], [6.265791, 5.6486, 16.139602], [4.726687, 5.468021, 18.284631], [3.362409, 9.349238, 16.103069], [0.498223, 2.07193, 18.23797], [5.865878, 8.348889, 16.134023], [4.331067, 8.125096, 18.224255], [1.631108, 4.985502, 11.851454], [6.830354, 7.103922, 14.008474], [4.138669, 3.989486, 11.845855], [2.594272, 3.762602, 14.009134], [7.993778, 10.006541, 11.861844], [6.456182, 9.786178, 14.011719], [3.747857, 6.654516, 11.84034], [2.206334, 6.428363, 14.005487], [6.256983, 5.659632, 11.859838], [4.715166, 5.435945, 14.022053], [2.00864, 2.303284, 11.849858], [0.468409, 2.089369, 14.000721], [5.873693, 8.330333, 11.857508], [4.322528, 8.10784, 14.016142], [1.686834, 4.983758, 7.634945], [6.842517, 7.110447, 9.743026], [4.117414, 4.019115, 7.60689], [2.602147, 3.747905, 9.730781], [7.951366, 10.031608, 7.638644], [5.089108, 2.748599, 9.753367], [3.723412, 6.610535, 7.589156], [2.194468, 6.443612, 9.721399], [6.282947, 5.71584, 7.6739], [4.709903, 5.436126, 9.714762], [1.999374, 2.266136, 7.66471], [0.452767, 2.086429, 9.72], [5.902461, 8.321444, 7.60347], [4.337999, 8.09381, 9.74571]]}}, {"cell": "Σ7(0001) twist boundary with one Li", "site": "in place of one Ru, with the grains slid, 12 neighbours at 2.62–2.71 Å and the next at 3.74", "energy_from_the_grain_eV": -0.378, "k_mesh": [5, 5, 1], "energy_eV": -489126.15074370924, "stress_GPa": [[1.17, 0.017, 0.0396], [0.017, 1.1497, 0.2835], [0.0396, 0.2835, 0.0273]], "total_site_moment_bohr_magnetons": 0.0, "start_made_by": "relaxation in the learned potential PET-OMat", "start_angstrom": {"symbols": ["Ru", "Ru", "Ru", "Ru", "Ru", "Ru", "Ru", "Ru", "Ru", "Ru", "Ru", "Ru", "Ru", "Ru", "Ru", "Ru", "Ru", "Ru", "Ru", "Ru", "Ru", "Ru", "Ru", "Ru", "Ru", "Ru", "Ru", "Ru", "Ru", "Ru", "Ru", "Ru", "Ru", "Ru", "Ru", "Ru", "Ru", "Ru", "Ru", "Ru", "Ru", "Ru", "Ru", "Ru", "Ru", "Ru", "Ru", "Ru", "Ru", "Ru", "Ru", "Ru", "Ru", "Ru", "Ru", "Ru", "Ru", "Ru", "Ru", "Ru", "Ru", "Ru", "Ru", "Ru", "Ru", "Ru", "Ru", "Ru", "Ru", "Ru", "Ru", "Ru", "Ru", "Ru", "Ru", "Ru", "Ru", "Ru", "Ru", "Li", "Ru", "Ru", "Ru", "Ru"], "cell": [[6.75925, 2.341473, 0.0], [1.35185, 7.024419, 0.0], [0.225308, 2.809767, 25.827049]], "positions": [[1.556389, 3.414866, 22.67609], [6.971848, 5.041123, 20.564663], [2.880362, 5.740769, 22.643495], [1.512905, 4.986061, 20.553512], [4.20771, 8.111247, 22.67758], [2.834139, 7.235384, 20.545948], [5.592656, 10.41316, 22.661065], [4.259564, 9.644016, 20.536299], [5.603968, 5.767198, 22.647531], [4.270491, 4.947462, 20.605698], [6.936442, 8.116346, 22.637832], [5.542703, 7.344371, 20.59223], [8.297896, 10.45312, 22.63749], [6.994981, 9.660571, 20.470524], [1.309602, 0.613954, 1.105369], [8.292393, 12.013123, 24.776589], [2.662368, 2.956846, 1.093334], [1.532059, 4.982979, 24.772348], [4.014157, 5.298522, 1.130902], [2.885194, 7.319135, 24.775028], [5.367134, 7.638114, 1.110152], [4.238999, 9.661684, 24.785338], [5.36146, 2.959072, 1.101121], [4.244814, 4.977158, 24.77243], [6.715786, 5.301054, 1.096331], [5.584254, 7.3248, 24.763536], [8.069845, 7.645802, 1.094363], [6.946077, 9.666047, 24.769839], [2.625877, 7.635818, 5.345211], [8.062469, 9.229605, 3.230775], [2.684934, 2.948365, 5.35837], [1.308693, 2.183882, 3.20035], [4.022783, 5.307841, 5.410369], [2.671908, 4.503809, 3.22831], [5.378812, 7.569512, 5.292915], [3.994675, 6.863788, 3.226292], [5.289749, 2.978797, 5.2664], [3.98977, 2.169355, 3.231874], [6.715388, 5.351481, 5.346374], [5.377402, 4.535206, 3.220367], [8.136146, 7.705153, 5.279819], [6.743662, 6.858927, 3.230305], [0.943075, 4.870342, 16.113373], [6.19955, 6.90826, 18.200577], [3.423441, 3.840975, 16.137888], [1.870025, 3.590904, 18.276724], [7.282517, 9.850094, 16.095614], [5.69258, 9.651954, 18.2437], [3.03045, 6.546797, 16.123061], [1.516295, 6.342593, 18.275855], [5.555967, 5.512401, 16.139638], [3.975104, 5.330294, 18.146717], [2.652989, 9.18792, 16.149119], [-0.281886, 1.934671, 18.201933], [5.190135, 8.187267, 16.135827], [3.689321, 8.037217, 18.267189], [0.933947, 4.833263, 11.853329], [6.13613, 6.959162, 14.002834], [3.437203, 3.842882, 11.872144], [1.885577, 3.61265, 14.029539], [7.29058, 9.865941, 11.853608], [5.740795, 9.637838, 14.009501], [3.048663, 6.505066, 11.874981], [1.501808, 6.29341, 13.995066], [5.543305, 5.512192, 11.880692], [4.009081, 5.292849, 14.00582], [1.30817, 2.163179, 11.851062], [-0.237151, 1.947162, 14.007944], [5.158796, 8.180252, 11.846944], [3.626745, 7.968992, 14.023738], [0.866711, 4.768807, 7.678342], [6.102384, 6.965564, 9.732255], [3.446413, 3.840032, 7.613173], [1.888462, 3.586002, 9.73041], [7.38237, 9.835837, 7.687538], [4.428074, 2.625296, 9.735694], [3.051721, 6.470927, 7.649002], [1.497765, 6.244956, 9.731072], [5.522916, 5.50466, 7.612291], [4.009771, 5.281039, 9.7581], [1.307138, 2.152886, 7.50805], [-0.219652, 1.952678, 9.728684], [5.138154, 8.25403, 7.688733], [3.597235, 7.96657, 9.730004]]}, "relaxed_by_dft_angstrom": {"symbols": ["Ru", "Ru", "Ru", "Ru", "Ru", "Ru", "Ru", "Ru", "Ru", "Ru", "Ru", "Ru", "Ru", "Ru", "Ru", "Ru", "Ru", "Ru", "Ru", "Ru", "Ru", "Ru", "Ru", "Ru", "Ru", "Ru", "Ru", "Ru", "Ru", "Ru", "Ru", "Ru", "Ru", "Ru", "Ru", "Ru", "Ru", "Ru", "Ru", "Ru", "Ru", "Ru", "Ru", "Ru", "Ru", "Ru", "Ru", "Ru", "Ru", "Ru", "Ru", "Ru", "Ru", "Ru", "Ru", "Ru", "Ru", "Ru", "Ru", "Ru", "Ru", "Ru", "Ru", "Ru", "Ru", "Ru", "Ru", "Ru", "Ru", "Ru", "Ru", "Ru", "Ru", "Ru", "Ru", "Ru", "Ru", "Ru", "Ru", "Li", "Ru", "Ru", "Ru", "Ru"], "cell": [[6.75925, 2.341473, 0.0], [1.35185, 7.024419, 0.0], [0.225308, 2.809767, 25.827049]], "positions": [[1.548151, 3.408674, 22.681207], [6.958085, 5.006021, 20.573508], [2.883126, 5.738144, 22.645266], [1.527313, 4.99482, 20.537052], [4.223168, 8.101061, 22.673564], [2.828913, 7.261083, 20.552664], [5.589729, 10.41748, 22.664488], [4.23958, 9.629832, 20.52098], [5.59478, 5.760494, 22.645886], [4.259924, 4.938032, 20.593282], [6.93696, 8.100109, 22.637157], [5.561468, 7.335618, 20.576175], [8.297901, 10.443995, 22.641572], [6.995531, 9.639722, 20.512794], [1.310918, 0.611157, 1.11379], [8.297192, 12.001303, 24.785175], [2.656319, 2.950361, 1.103802], [1.52954, 4.976702, 24.761749], [4.013865, 5.291441, 1.117854], [2.885173, 7.309768, 24.771306], [5.369171, 7.625214, 1.104379], [4.238787, 9.656624, 24.775619], [5.358654, 2.951116, 1.0926], [4.241046, 4.972556, 24.786673], [6.717937, 5.288915, 1.107266], [5.585621, 7.322487, 24.776578], [8.072226, 7.635442, 1.10112], [6.947051, 9.659075, 24.77228], [2.639505, 7.627032, 5.348073], [8.064404, 9.212787, 3.235111], [2.678321, 2.9415, 5.343804], [1.308343, 2.172302, 3.199822], [4.013663, 5.295586, 5.380913], [2.671643, 4.50371, 3.227559], [5.373157, 7.572535, 5.300754], [4.001787, 6.850354, 3.22589], [5.302682, 2.979647, 5.299566], [3.999504, 2.159245, 3.234667], [6.718972, 5.316971, 5.345374], [5.367103, 4.523565, 3.230395], [8.123094, 7.673562, 5.296593], [6.734786, 6.847985, 3.231534], [0.939396, 4.865803, 16.105609], [6.182106, 6.940527, 18.199928], [3.420459, 3.855016, 16.138574], [1.891559, 3.602493, 18.271547], [7.291024, 9.860437, 16.097521], [5.700387, 9.649959, 18.232951], [3.034714, 6.543486, 16.114511], [1.507285, 6.334615, 18.26387], [5.555661, 5.516423, 16.132314], [3.989148, 5.327419, 18.182007], [2.659077, 9.198031, 16.149913], [-0.259052, 1.937085, 18.209098], [5.186319, 8.19535, 16.133481], [3.671905, 8.040278, 18.255856], [0.923908, 4.840368, 11.837419], [6.146883, 6.971306, 13.999429], [3.435898, 3.852909, 11.888097], [1.880582, 3.618325, 14.020637], [7.298839, 9.872961, 11.837383], [5.744082, 9.644381, 14.00603], [3.047919, 6.511579, 11.88531], [1.495502, 6.303483, 14.000391], [5.547508, 5.51818, 11.896687], [4.006476, 5.30087, 13.986286], [1.306819, 2.173617, 11.840458], [-0.23263, 1.946523, 14.011827], [5.157973, 8.193075, 11.846288], [3.630414, 7.982978, 14.015444], [0.878635, 4.772704, 7.671277], [6.099708, 6.980315, 9.72736], [3.456822, 3.869907, 7.615161], [1.8934, 3.600842, 9.728404], [7.375525, 9.861609, 7.671194], [4.423091, 2.638398, 9.727749], [3.051909, 6.476654, 7.610607], [1.500957, 6.25948, 9.731928], [5.517808, 5.52314, 7.615694], [4.008993, 5.29233, 9.770591], [1.304675, 2.167082, 7.580334], [-0.231344, 1.964536, 9.726349], [5.124533, 8.255542, 7.671478], [3.601169, 7.967293, 9.729303]]}}], "run_times": ["r²SCAN lattice constants in the DFT code (2 atoms): 54 s on 16 vCPUs (Intel Xeon).", "r²SCAN equation of state in the DFT code (2 atoms): 19 s on 16 vCPUs (AMD EPYC).", "vibrations with the learned potential PET-OMat (96 atoms): 56 s on 16 vCPUs (AMD EPYC).", "search for sites, and vibrations, with the learned potential PET-OMat, 4 runs (80 to 96 atoms): 84 to 205 s each on 16 vCPUs (AMD EPYC).", "r²SCAN relaxation, 14 runs (80 to 96 atoms): 39 to 980 s each on 16 vCPUs (AMD EPYC, Intel Xeon).", "search for the boundary's structure with the learned potential PET-OMat, 3 runs (80 to 88 atoms): 65 to 67 s each on 16 vCPUs (AMD EPYC)."]}